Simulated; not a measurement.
{"material": "Ru in Mo at 650 K", "family": "solutes at the grain boundaries of liners, plugs and other chip metals", "design": {"metal": "Mo", "solute": "Ru", "kelvin": 650}, "subject": "A solute's segregation to high-angle grain boundaries of a metal", "method": "The DFT code: r²SCAN with PAW at 420 eV and Gaussian smearing of 0.2 eV, extrapolated to none, with spin where the host is Co, and a starting spin on solutes that may keep one. One solute lies in a crystal of 96 to 128 atoms, or at one of three high-angle boundaries in a periodic bicrystal of 80 to 112. The learned potential PET-OMat (or PET-MAD, for Ti, and for O and F in Co, Mo and W) picks up to four sites at each, and DFT relaxes them. The boundaries' widths, the harmonic vibrations and the thermal expansion come from such a potential. White and Coghlan's isotherm combines the sites. Each energy is corrected, from DFT's stress, for the strain that the cell would release if the grain could swell or the boundary widen. The boundary's stiffness is the potential's.", "check_against_measurements": {"summary": "No usable free energy of one solute was found measured in any of these metals, so the checks are on others. On fourteen pairs in Cu, Ni, Al, Pt and Nb, the change between two solutes was 0.28 eV off, against 0.46 for predicting no change, and on ten in Fe it was 0.55 against 0.35, mostly since P and S were 1.1 and 0.7 eV too strong, with nearly every large change in the right direction. The measured values were about 0.6 of ours, so the error grows with the strength. Four pairs in hcp metals were checked, which is too few for a verdict. Ca and Y in Mg (−0.37 and −0.25 eV) were near the −0.32 and −0.27 that we derived from single boundaries' profiles (Mouhib 2024, whose own value from the peak is about −0.16, and Robson 2016). Co and Cr in Zr were too strong by 1.2 and 0.5 eV, against tracer diffusion's −0.07 and 0 (Corvalán Moya 2007), and the cause is unchecked. In an as-grown Ru film, which needn't be at equilibrium, one impurity that segregates in our calculation wasn't enriched at the boundaries (Wang and co-workers). Nothing checks the deepest site or the added volume, and the clean boundaries' energies, which the reports print, failed a check against hot metals, by threefold in W and Mo.", "properties": {"free energy of segregation to the boundaries": {"bar": "unchecked", "least_change_taken_as_resolved": "0.7 eV"}}, "failed": {"a clean boundary's energy": "an error in a change of 0.60 in the logarithm, against a bar of 0.30 and 0.50 for predicting no change"}}, "limits": "Three ordered boundaries stand for a polycrystal's. The sites fill independently, so solutes neither attract nor repel one another, beyond their own images 5 to 10 Å away. Whether the solute would dissolve or precipitate isn't tested. A site is set aside if the boundary rebuilds around it and stays so without the solute. In the small cell one grain can slide about 1 Å towards a solute. Such sites are kept, and their number is rough. A solute with no preference comes out near −0.05 eV, since the sites that are counted can make several monolayers. The boundaries in Ti, hcp Co and Au include twins or other boundaries of low energy, since some that are more general rebuild in the potential. r²SCAN in the DFT code gives hcp Co a fault of −75 mJ/m², against a measured 27 (Korner 1983), and magnetises Pd, which is held nonmagnetic here. The causes are unchecked. A solute with spin starts from one state in each cell, and no lower one is sought. In test cells of non-magnetic metals, of which only Cu's had a grain boundary, other starts lowered none by more than 0.13 eV, except Co in Au (0.7 eV). At the twist boundaries of Ti and hcp Co, the k-mesh lacks some of the cell's symmetry along its long axis, which the DFT code may warn of. The effect wasn't measured.", "values": [{"property": "volume that one dissolved atom adds", "value": -1.913, "unit": "Å³"}, {"property": "free energy of segregation to the boundaries", "value": -0.96, "unit": "eV"}, {"property": "segregation energy at the deepest site that was calculated", "value": -1.435, "unit": "eV"}], "free_energy_of_segregation_eV_by_kelvin": {"400": -1.027, "500": -1.002, "600": -0.975, "700": -0.946, "800": -0.915, "900": -0.884}, "report": "Mo is bcc here, with a = 3.151 Å and a bulk modulus of 271 GPa.\nIn the grain, Ru (in place of one Mo, 14 neighbours at 2.75–3.12 Å and the next at 4.45) changes the volume by -1.91 Å³, or -12% of one Mo atom's. The learned potential PET-OMat relaxed that cell, and r²SCAN's forces on it were too small to ask for a further step.\nThe energy to move one Ru from the grain to each site, without vibrations, so that a negative one attracts it. The learned potential PET-OMat picked and first relaxed these sites, and r²SCAN in the DFT code relaxed them further wherever its forces asked for that. A site's number names a place in that clean boundary, and is the same for every solute in this metal. Its count can take in other sites that are nearly alike.\n  Σ3(111) tilt, clean 2.05 J/m² at 0 K:\n    -1.11 eV, counted as 11.6 sites/nm² (in place of one Mo, 0.2 Å from site 1, with like sites only 2.45 Å apart, 11 neighbours at 2.45–3.00 Å and the next at 4.08)\n    -0.77 eV, counted as 5.8 sites/nm² (in place of one Mo, 0.0 Å from site 3, 14 neighbours at 2.72–3.29 Å and the next at 4.45)\n    -0.38 eV, counted as 11.6 sites/nm² (in place of one Mo, 0.0 Å from site 2, 13 neighbours at 2.63–3.27 Å and the next at 3.85)\n  Σ5(310) tilt, clean 1.83 J/m² at 0 K:\n    -0.69 eV, counted as 12.7 sites/nm² (in place of one Mo, 0.1 Å from site 2, with like sites only 2.54 Å apart, 13 neighbours at 2.51–3.43 Å and the next at 4.04)\n    -0.50 eV, counted as 6.4 sites/nm² (in place of one Mo, 0.2 Å from site 1, 14 neighbours at 2.58–3.35 Å and the next at 4.07)\n    -0.46 eV, counted as 12.7 sites/nm² (in place of one Mo, 0.1 Å from site 3, 13 neighbours at 2.65–3.16 Å and the next at 4.10)\n  Σ5(210) tilt, clean 2.24 J/m² at 0 K:\n    -1.44 eV, counted as 4.5 sites/nm² (in place of one Mo, 0.2 Å from site 1, 12 neighbours at 2.50–3.15 Å and the next at 4.16)\n    -1.19 eV, counted as 4.5 sites/nm² (in place of one Mo, 0.2 Å from site 4, 12 neighbours at 2.47–3.21 Å and the next at 3.80)\n    -1.17 eV, counted as 4.5 sites/nm² (in place of one Mo, 0.2 Å from site 3, 12 neighbours at 2.48–3.23 Å and the next at 3.81)\nTo the three boundaries together, at 650 K and a quarter of a monolayer, the free energy of segregation is -0.96 eV. It would be -1.13 without the vibrations and thermal expansion, which are the learned potential's, on the structures that it relaxed.\nThe isotherm gives every solute a lone atom's energy, even on neighbouring sites. If only every second one could fill where like sites are marked as close, and no site but those listed, the free energy would be -0.92 eV.", "cells": [{"cell": "clean grain", "k_mesh": [6, 6, 6], "energy_eV": -635852.1504372944, "stress_GPa": [[0.0661, 0.0, -0.0], [0.0, 0.0661, 0.0], [-0.0, 0.0, 0.0661]], "total_site_moment_bohr_magnetons": 0.0, "start_made_by": "the ideal lattice", "start_angstrom": {"symbols": ["Mo", "Mo", "Mo", "Mo", "Mo", "Mo", "Mo", "Mo", "Mo", "Mo", "Mo", "Mo", "Mo", "Mo", "Mo", "Mo", "Mo", "Mo", "Mo", "Mo", "Mo", "Mo", "Mo", "Mo", "Mo", "Mo", "Mo", "Mo", "Mo", "Mo", "Mo", "Mo", "Mo", "Mo", "Mo", "Mo", "Mo", "Mo", "Mo", "Mo", "Mo", "Mo", "Mo", "Mo", "Mo", "Mo", "Mo", "Mo", "Mo", "Mo", "Mo", "Mo", "Mo", "Mo", "Mo", "Mo", "Mo", "Mo", "Mo", "Mo", "Mo", "Mo", "Mo", "Mo", "Mo", "Mo", "Mo", "Mo", "Mo", "Mo", "Mo", "Mo", "Mo", "Mo", "Mo", "Mo", "Mo", "Mo", "Mo", "Mo", "Mo", "Mo", "Mo", "Mo", "Mo", "Mo", "Mo", "Mo", "Mo", "Mo", "Mo", "Mo", "Mo", "Mo", "Mo", "Mo", "Mo", "Mo", "Mo", "Mo", "Mo", "Mo", "Mo", "Mo", "Mo", "Mo", "Mo", "Mo", "Mo", "Mo", "Mo", "Mo", "Mo", "Mo", "Mo", "Mo", "Mo", "Mo", "Mo", "Mo", "Mo", "Mo", "Mo", "Mo", "Mo", "Mo", "Mo", "Mo"], "cell": [[12.6044, 0.0, 0.0], [0.0, 12.6044, 0.0], [0.0, 0.0, 12.6044]], "positions": [[0.0, 0.0, 0.0], [1.57555, 1.57555, 1.57555], [0.0, 0.0, 3.1511], [1.57555, 1.57555, 4.72665], [0.0, 0.0, 6.3022], [1.57555, 1.57555, 7.87775], [0.0, 0.0, 9.4533], [1.57555, 1.57555, 11.02885], [0.0, 3.1511, 0.0], [1.57555, 4.72665, 1.57555], [0.0, 3.1511, 3.1511], [1.57555, 4.72665, 4.72665], [0.0, 3.1511, 6.3022], [1.57555, 4.72665, 7.87775], [0.0, 3.1511, 9.4533], [1.57555, 4.72665, 11.02885], [0.0, 6.3022, 0.0], [1.57555, 7.87775, 1.57555], [0.0, 6.3022, 3.1511], [1.57555, 7.87775, 4.72665], [0.0, 6.3022, 6.3022], [1.57555, 7.87775, 7.87775], [0.0, 6.3022, 9.4533], [1.57555, 7.87775, 11.02885], [0.0, 9.4533, 0.0], [1.57555, 11.02885, 1.57555], [0.0, 9.4533, 3.1511], [1.57555, 11.02885, 4.72665], [0.0, 9.4533, 6.3022], [1.57555, 11.02885, 7.87775], [0.0, 9.4533, 9.4533], [1.57555, 11.02885, 11.02885], [3.1511, 0.0, 0.0], [4.72665, 1.57555, 1.57555], [3.1511, 0.0, 3.1511], [4.72665, 1.57555, 4.72665], [3.1511, 0.0, 6.3022], [4.72665, 1.57555, 7.87775], [3.1511, 0.0, 9.4533], [4.72665, 1.57555, 11.02885], [3.1511, 3.1511, 0.0], [4.72665, 4.72665, 1.57555], [3.1511, 3.1511, 3.1511], [4.72665, 4.72665, 4.72665], [3.1511, 3.1511, 6.3022], [4.72665, 4.72665, 7.87775], [3.1511, 3.1511, 9.4533], [4.72665, 4.72665, 11.02885], [3.1511, 6.3022, 0.0], [4.72665, 7.87775, 1.57555], [3.1511, 6.3022, 3.1511], [4.72665, 7.87775, 4.72665], [3.1511, 6.3022, 6.3022], [4.72665, 7.87775, 7.87775], [3.1511, 6.3022, 9.4533], [4.72665, 7.87775, 11.02885], [3.1511, 9.4533, 0.0], [4.72665, 11.02885, 1.57555], [3.1511, 9.4533, 3.1511], [4.72665, 11.02885, 4.72665], [3.1511, 9.4533, 6.3022], [4.72665, 11.02885, 7.87775], [3.1511, 9.4533, 9.4533], [4.72665, 11.02885, 11.02885], [6.3022, 0.0, 0.0], [7.87775, 1.57555, 1.57555], [6.3022, 0.0, 3.1511], [7.87775, 1.57555, 4.72665], [6.3022, 0.0, 6.3022], [7.87775, 1.57555, 7.87775], [6.3022, 0.0, 9.4533], [7.87775, 1.57555, 11.02885], [6.3022, 3.1511, 0.0], [7.87775, 4.72665, 1.57555], [6.3022, 3.1511, 3.1511], [7.87775, 4.72665, 4.72665], [6.3022, 3.1511, 6.3022], [7.87775, 4.72665, 7.87775], [6.3022, 3.1511, 9.4533], [7.87775, 4.72665, 11.02885], [6.3022, 6.3022, 0.0], [7.87775, 7.87775, 1.57555], [6.3022, 6.3022, 3.1511], [7.87775, 7.87775, 4.72665], [6.3022, 6.3022, 6.3022], [7.87775, 7.87775, 7.87775], [6.3022, 6.3022, 9.4533], [7.87775, 7.87775, 11.02885], [6.3022, 9.4533, 0.0], [7.87775, 11.02885, 1.57555], [6.3022, 9.4533, 3.1511], [7.87775, 11.02885, 4.72665], [6.3022, 9.4533, 6.3022], [7.87775, 11.02885, 7.87775], [6.3022, 9.4533, 9.4533], [7.87775, 11.02885, 11.02885], [9.4533, 0.0, 0.0], [11.02885, 1.57555, 1.57555], [9.4533, 0.0, 3.1511], [11.02885, 1.57555, 4.72665], [9.4533, 0.0, 6.3022], [11.02885, 1.57555, 7.87775], [9.4533, 0.0, 9.4533], [11.02885, 1.57555, 11.02885], [9.4533, 3.1511, 0.0], [11.02885, 4.72665, 1.57555], [9.4533, 3.1511, 3.1511], [11.02885, 4.72665, 4.72665], [9.4533, 3.1511, 6.3022], [11.02885, 4.72665, 7.87775], [9.4533, 3.1511, 9.4533], [11.02885, 4.72665, 11.02885], [9.4533, 6.3022, 0.0], [11.02885, 7.87775, 1.57555], [9.4533, 6.3022, 3.1511], [11.02885, 7.87775, 4.72665], [9.4533, 6.3022, 6.3022], [11.02885, 7.87775, 7.87775], [9.4533, 6.3022, 9.4533], [11.02885, 7.87775, 11.02885], [9.4533, 9.4533, 0.0], [11.02885, 11.02885, 1.57555], [9.4533, 9.4533, 3.1511], [11.02885, 11.02885, 4.72665], [9.4533, 9.4533, 6.3022], [11.02885, 11.02885, 7.87775], [9.4533, 9.4533, 9.4533], [11.02885, 11.02885, 11.02885]]}, "relaxed_by_dft_angstrom": {"symbols": ["Mo", "Mo", "Mo", "Mo", "Mo", "Mo", "Mo", "Mo", "Mo", "Mo", "Mo", "Mo", "Mo", "Mo", "Mo", "Mo", "Mo", "Mo", "Mo", "Mo", "Mo", "Mo", "Mo", "Mo", "Mo", "Mo", "Mo", "Mo", "Mo", "Mo", "Mo", "Mo", "Mo", "Mo", "Mo", "Mo", "Mo", "Mo", "Mo", "Mo", "Mo", "Mo", "Mo", "Mo", "Mo", "Mo", "Mo", "Mo", "Mo", "Mo", "Mo", "Mo", "Mo", "Mo", "Mo", "Mo", "Mo", "Mo", "Mo", "Mo", "Mo", "Mo", "Mo", "Mo", "Mo", "Mo", "Mo", "Mo", "Mo", "Mo", "Mo", "Mo", "Mo", "Mo", "Mo", "Mo", "Mo", "Mo", "Mo", "Mo", "Mo", "Mo", "Mo", "Mo", "Mo", "Mo", "Mo", "Mo", "Mo", "Mo", "Mo", "Mo", "Mo", "Mo", "Mo", "Mo", "Mo", "Mo", "Mo", "Mo", "Mo", "Mo", "Mo", "Mo", "Mo", "Mo", "Mo", "Mo", "Mo", "Mo", "Mo", "Mo", "Mo", "Mo", "Mo", "Mo", "Mo", "Mo", "Mo", "Mo", "Mo", "Mo", "Mo", "Mo", "Mo", "Mo", "Mo", "Mo"], "cell": [[12.6044, 0.0, 0.0], [0.0, 12.6044, 0.0], [0.0, 0.0, 12.6044]], "positions": [[0.0, 0.0, 0.0], [1.57555, 1.57555, 1.57555], [0.0, 0.0, 3.1511], [1.57555, 1.57555, 4.72665], [0.0, 0.0, 6.3022], [1.57555, 1.57555, 7.87775], [0.0, 0.0, 9.4533], [1.57555, 1.57555, 11.02885], [0.0, 3.1511, 0.0], [1.57555, 4.72665, 1.57555], [0.0, 3.1511, 3.1511], [1.57555, 4.72665, 4.72665], [0.0, 3.1511, 6.3022], [1.57555, 4.72665, 7.87775], [0.0, 3.1511, 9.4533], [1.57555, 4.72665, 11.02885], [0.0, 6.3022, 0.0], [1.57555, 7.87775, 1.57555], [0.0, 6.3022, 3.1511], [1.57555, 7.87775, 4.72665], [0.0, 6.3022, 6.3022], [1.57555, 7.87775, 7.87775], [0.0, 6.3022, 9.4533], [1.57555, 7.87775, 11.02885], [0.0, 9.4533, 0.0], [1.57555, 11.02885, 1.57555], [0.0, 9.4533, 3.1511], [1.57555, 11.02885, 4.72665], [0.0, 9.4533, 6.3022], [1.57555, 11.02885, 7.87775], [0.0, 9.4533, 9.4533], [1.57555, 11.02885, 11.02885], [3.1511, 0.0, 0.0], [4.72665, 1.57555, 1.57555], [3.1511, 0.0, 3.1511], [4.72665, 1.57555, 4.72665], [3.1511, 0.0, 6.3022], [4.72665, 1.57555, 7.87775], [3.1511, 0.0, 9.4533], [4.72665, 1.57555, 11.02885], [3.1511, 3.1511, 0.0], [4.72665, 4.72665, 1.57555], [3.1511, 3.1511, 3.1511], [4.72665, 4.72665, 4.72665], [3.1511, 3.1511, 6.3022], [4.72665, 4.72665, 7.87775], [3.1511, 3.1511, 9.4533], [4.72665, 4.72665, 11.02885], [3.1511, 6.3022, 0.0], [4.72665, 7.87775, 1.57555], [3.1511, 6.3022, 3.1511], [4.72665, 7.87775, 4.72665], [3.1511, 6.3022, 6.3022], [4.72665, 7.87775, 7.87775], [3.1511, 6.3022, 9.4533], [4.72665, 7.87775, 11.02885], [3.1511, 9.4533, 0.0], [4.72665, 11.02885, 1.57555], [3.1511, 9.4533, 3.1511], [4.72665, 11.02885, 4.72665], [3.1511, 9.4533, 6.3022], [4.72665, 11.02885, 7.87775], [3.1511, 9.4533, 9.4533], [4.72665, 11.02885, 11.02885], [6.3022, 0.0, 0.0], [7.87775, 1.57555, 1.57555], [6.3022, 0.0, 3.1511], [7.87775, 1.57555, 4.72665], [6.3022, 0.0, 6.3022], [7.87775, 1.57555, 7.87775], [6.3022, 0.0, 9.4533], [7.87775, 1.57555, 11.02885], [6.3022, 3.1511, 0.0], [7.87775, 4.72665, 1.57555], [6.3022, 3.1511, 3.1511], [7.87775, 4.72665, 4.72665], [6.3022, 3.1511, 6.3022], [7.87775, 4.72665, 7.87775], [6.3022, 3.1511, 9.4533], [7.87775, 4.72665, 11.02885], [6.3022, 6.3022, 0.0], [7.87775, 7.87775, 1.57555], [6.3022, 6.3022, 3.1511], [7.87775, 7.87775, 4.72665], [6.3022, 6.3022, 6.3022], [7.87775, 7.87775, 7.87775], [6.3022, 6.3022, 9.4533], [7.87775, 7.87775, 11.02885], [6.3022, 9.4533, 0.0], [7.87775, 11.02885, 1.57555], [6.3022, 9.4533, 3.1511], [7.87775, 11.02885, 4.72665], [6.3022, 9.4533, 6.3022], [7.87775, 11.02885, 7.87775], [6.3022, 9.4533, 9.4533], [7.87775, 11.02885, 11.02885], [9.4533, 0.0, 0.0], [11.02885, 1.57555, 1.57555], [9.4533, 0.0, 3.1511], [11.02885, 1.57555, 4.72665], [9.4533, 0.0, 6.3022], [11.02885, 1.57555, 7.87775], [9.4533, 0.0, 9.4533], [11.02885, 1.57555, 11.02885], [9.4533, 3.1511, 0.0], [11.02885, 4.72665, 1.57555], [9.4533, 3.1511, 3.1511], [11.02885, 4.72665, 4.72665], [9.4533, 3.1511, 6.3022], [11.02885, 4.72665, 7.87775], [9.4533, 3.1511, 9.4533], [11.02885, 4.72665, 11.02885], [9.4533, 6.3022, 0.0], [11.02885, 7.87775, 1.57555], [9.4533, 6.3022, 3.1511], [11.02885, 7.87775, 4.72665], [9.4533, 6.3022, 6.3022], [11.02885, 7.87775, 7.87775], [9.4533, 6.3022, 9.4533], [11.02885, 7.87775, 11.02885], [9.4533, 9.4533, 0.0], [11.02885, 11.02885, 1.57555], [9.4533, 9.4533, 3.1511], [11.02885, 11.02885, 4.72665], [9.4533, 9.4533, 6.3022], [11.02885, 11.02885, 7.87775], [9.4533, 9.4533, 9.4533], [11.02885, 11.02885, 11.02885]]}}, {"cell": "grain with one Ru", "site": "in place of one Mo, 14 neighbours at 2.75–3.12 Å and the next at 4.45", "energy_from_the_grain_eV": 0.0, "k_mesh": [6, 6, 6], "energy_eV": -636774.6524043519, "stress_GPa": [[0.3248, -0.0, -0.0], [-0.0, 0.3248, -0.0], [-0.0, -0.0, 0.3248]], "total_site_moment_bohr_magnetons": 0.0, "start_made_by": "relaxation in the learned potential PET-OMat", "start_angstrom": {"symbols": ["Ru", "Mo", "Mo", "Mo", "Mo", "Mo", "Mo", "Mo", "Mo", "Mo", "Mo", "Mo", "Mo", "Mo", "Mo", "Mo", "Mo", "Mo", "Mo", "Mo", "Mo", "Mo", "Mo", "Mo", "Mo", "Mo", "Mo", "Mo", "Mo", "Mo", "Mo", "Mo", "Mo", "Mo", "Mo", "Mo", "Mo", "Mo", "Mo", "Mo", "Mo", "Mo", "Mo", "Mo", "Mo", "Mo", "Mo", "Mo", "Mo", "Mo", "Mo", "Mo", "Mo", "Mo", "Mo", "Mo", "Mo", "Mo", "Mo", "Mo", "Mo", "Mo", "Mo", "Mo", "Mo", "Mo", "Mo", "Mo", "Mo", "Mo", "Mo", "Mo", "Mo", "Mo", "Mo", "Mo", "Mo", "Mo", "Mo", "Mo", "Mo", "Mo", "Mo", "Mo", "Mo", "Mo", "Mo", "Mo", "Mo", "Mo", "Mo", "Mo", "Mo", "Mo", "Mo", "Mo", "Mo", "Mo", "Mo", "Mo", "Mo", "Mo", "Mo", "Mo", "Mo", "Mo", "Mo", "Mo", "Mo", "Mo", "Mo", "Mo", "Mo", "Mo", "Mo", "Mo", "Mo", "Mo", "Mo", "Mo", "Mo", "Mo", "Mo", "Mo", "Mo", "Mo", "Mo", "Mo"], "cell": [[12.6044, 0.0, 0.0], [0.0, 12.6044, 0.0], [0.0, 0.0, 12.6044]], "positions": [[0.000457, 0.001355, 0.004553], [1.586282, 1.587181, 1.590378], [0.000457, 0.001355, 3.127781], [1.574359, 1.575257, 4.729427], [0.000457, 0.001355, 6.306753], [1.574359, 1.575257, 7.884079], [0.000457, 0.001355, 9.485725], [1.586282, 1.587181, 11.023128], [0.000457, 3.124584, 0.004553], [1.574359, 4.726229, 1.578455], [0.000457, 3.148597, 3.151794], [1.575304, 4.727365, 4.730562], [0.000457, 3.150316, 6.306753], [1.575304, 4.727365, 7.882943], [0.000457, 3.148597, 9.461711], [1.574359, 4.726229, 11.035051], [0.000457, 6.303555, 0.004553], [1.574359, 7.880882, 1.578455], [0.000457, 6.303555, 3.153513], [1.575304, 7.879746, 4.730562], [0.000457, 6.303555, 6.306753], [1.575304, 7.879746, 7.882943], [0.000457, 6.303555, 9.459993], [1.574359, 7.880882, 11.035051], [0.000457, 9.482527, 0.004553], [1.586282, 11.01993, 1.590378], [0.000457, 9.458514, 3.151794], [1.574359, 11.031854, 4.729427], [0.000457, 9.456795, 6.306753], [1.574359, 11.031854, 7.884079], [0.000457, 9.458514, 9.461711], [1.586282, 11.01993, 11.023128], [3.123685, 0.001355, 0.004553], [4.725331, 1.575257, 1.578455], [3.147698, 0.001355, 3.151794], [4.726466, 1.576202, 4.730562], [3.149417, 0.001355, 6.306753], [4.726466, 1.576202, 7.882943], [3.147698, 0.001355, 9.461711], [4.725331, 1.575257, 11.035051], [3.147698, 3.148597, 0.004553], [4.726466, 4.727365, 1.579399], [3.155339, 3.156237, 3.159434], [4.726509, 4.727407, 4.730604], [3.151297, 3.152195, 6.306753], [4.726509, 4.727407, 7.882901], [3.155339, 3.156237, 9.454071], [4.726466, 4.727365, 11.034106], [3.149417, 6.303555, 0.004553], [4.726466, 7.879746, 1.579399], [3.151297, 6.303555, 3.155393], [4.726509, 7.879704, 4.730604], [3.152027, 6.303555, 6.306753], [4.726509, 7.879704, 7.882901], [3.151297, 6.303555, 9.458113], [4.726466, 7.879746, 11.034106], [3.147698, 9.458514, 0.004553], [4.725331, 11.031854, 1.578455], [3.155339, 9.450874, 3.159434], [4.726466, 11.030909, 4.730562], [3.151297, 9.454915, 6.306753], [4.726466, 11.030909, 7.882943], [3.155339, 9.450874, 9.454071], [4.725331, 11.031854, 11.035051], [6.302657, 0.001355, 0.004553], [7.879983, 1.575257, 1.578455], [6.302657, 0.001355, 3.153513], [7.878848, 1.576202, 4.730562], [6.302657, 0.001355, 6.306753], [7.878848, 1.576202, 7.882943], [6.302657, 0.001355, 9.459993], [7.879983, 1.575257, 11.035051], [6.302657, 3.150316, 0.004553], [7.878848, 4.727365, 1.579399], [6.302657, 3.152195, 3.155393], [7.878805, 4.727407, 4.730604], [6.302657, 3.152925, 6.306753], [7.878805, 4.727407, 7.882901], [6.302657, 3.152195, 9.458113], [7.878848, 4.727365, 11.034106], [6.302657, 6.303555, 0.004553], [7.878848, 7.879746, 1.579399], [6.302657, 6.303555, 3.156122], [7.878805, 7.879704, 4.730604], [6.302657, 6.303555, 6.306753], [7.878805, 7.879704, 7.882901], [6.302657, 6.303555, 9.457383], [7.878848, 7.879746, 11.034106], [6.302657, 9.456795, 0.004553], [7.879983, 11.031854, 1.578455], [6.302657, 9.454915, 3.155393], [7.878848, 11.030909, 4.730562], [6.302657, 9.454186, 6.306753], [7.878848, 11.030909, 7.882943], [6.302657, 9.454915, 9.458113], [7.879983, 11.031854, 11.035051], [9.481629, 0.001355, 0.004553], [11.019032, 1.587181, 1.590378], [9.457616, 0.001355, 3.151794], [11.030955, 1.575257, 4.729427], [9.455897, 0.001355, 6.306753], [11.030955, 1.575257, 7.884079], [9.457616, 0.001355, 9.461711], [11.019032, 1.587181, 11.023128], [9.457616, 3.148597, 0.004553], [11.030955, 4.726229, 1.578455], [9.449976, 3.156237, 3.159434], [11.03001, 4.727365, 4.730562], [9.454017, 3.152195, 6.306753], [11.03001, 4.727365, 7.882943], [9.449976, 3.156237, 9.454071], [11.030955, 4.726229, 11.035051], [9.455897, 6.303555, 0.004553], [11.030955, 7.880882, 1.578455], [9.454017, 6.303555, 3.155393], [11.03001, 7.879746, 4.730562], [9.453287, 6.303555, 6.306753], [11.03001, 7.879746, 7.882943], [9.454017, 6.303555, 9.458113], [11.030955, 7.880882, 11.035051], [9.457616, 9.458514, 0.004553], [11.019032, 11.01993, 1.590378], [9.449976, 9.450874, 3.159434], [11.030955, 11.031854, 4.729427], [9.454017, 9.454915, 6.306753], [11.030955, 11.031854, 7.884079], [9.449976, 9.450874, 9.454071], [11.019032, 11.01993, 11.023128]]}, "relaxed_by_dft_angstrom": {"symbols": ["Ru", "Mo", "Mo", "Mo", "Mo", "Mo", "Mo", "Mo", "Mo", "Mo", "Mo", "Mo", "Mo", "Mo", "Mo", "Mo", "Mo", "Mo", "Mo", "Mo", "Mo", "Mo", "Mo", "Mo", "Mo", "Mo", "Mo", "Mo", "Mo", "Mo", "Mo", "Mo", "Mo", "Mo", "Mo", "Mo", "Mo", "Mo", "Mo", "Mo", "Mo", "Mo", "Mo", "Mo", "Mo", "Mo", "Mo", "Mo", "Mo", "Mo", "Mo", "Mo", "Mo", "Mo", "Mo", "Mo", "Mo", "Mo", "Mo", "Mo", "Mo", "Mo", "Mo", "Mo", "Mo", "Mo", "Mo", "Mo", "Mo", "Mo", "Mo", "Mo", "Mo", "Mo", "Mo", "Mo", "Mo", "Mo", "Mo", "Mo", "Mo", "Mo", "Mo", "Mo", "Mo", "Mo", "Mo", "Mo", "Mo", "Mo", "Mo", "Mo", "Mo", "Mo", "Mo", "Mo", "Mo", "Mo", "Mo", "Mo", "Mo", "Mo", "Mo", "Mo", "Mo", "Mo", "Mo", "Mo", "Mo", "Mo", "Mo", "Mo", "Mo", "Mo", "Mo", "Mo", "Mo", "Mo", "Mo", "Mo", "Mo", "Mo", "Mo", "Mo", "Mo", "Mo", "Mo", "Mo"], "cell": [[12.6044, 0.0, 0.0], [0.0, 12.6044, 0.0], [0.0, 0.0, 12.6044]], "positions": [[0.000457, 0.001355, 0.004553], [1.586282, 1.587181, 1.590378], [0.000457, 0.001355, 3.127781], [1.574359, 1.575257, 4.729427], [0.000457, 0.001355, 6.306753], [1.574359, 1.575257, 7.884079], [0.000457, 0.001355, 9.485725], [1.586282, 1.587181, 11.023128], [0.000457, 3.124584, 0.004553], [1.574359, 4.726229, 1.578455], [0.000457, 3.148597, 3.151794], [1.575304, 4.727365, 4.730562], [0.000457, 3.150316, 6.306753], [1.575304, 4.727365, 7.882943], [0.000457, 3.148597, 9.461711], [1.574359, 4.726229, 11.035051], [0.000457, 6.303555, 0.004553], [1.574359, 7.880882, 1.578455], [0.000457, 6.303555, 3.153513], [1.575304, 7.879746, 4.730562], [0.000457, 6.303555, 6.306753], [1.575304, 7.879746, 7.882943], [0.000457, 6.303555, 9.459993], [1.574359, 7.880882, 11.035051], [0.000457, 9.482527, 0.004553], [1.586282, 11.01993, 1.590378], [0.000457, 9.458514, 3.151794], [1.574359, 11.031854, 4.729427], [0.000457, 9.456795, 6.306753], [1.574359, 11.031854, 7.884079], [0.000457, 9.458514, 9.461711], [1.586282, 11.01993, 11.023128], [3.123685, 0.001355, 0.004553], [4.725331, 1.575257, 1.578455], [3.147698, 0.001355, 3.151794], [4.726466, 1.576202, 4.730562], [3.149417, 0.001355, 6.306753], [4.726466, 1.576202, 7.882943], [3.147698, 0.001355, 9.461711], [4.725331, 1.575257, 11.035051], [3.147698, 3.148597, 0.004553], [4.726466, 4.727365, 1.579399], [3.155339, 3.156237, 3.159434], [4.726509, 4.727407, 4.730604], [3.151297, 3.152195, 6.306753], [4.726509, 4.727407, 7.882901], [3.155339, 3.156237, 9.454071], [4.726466, 4.727365, 11.034106], [3.149417, 6.303555, 0.004553], [4.726466, 7.879746, 1.579399], [3.151297, 6.303555, 3.155393], [4.726509, 7.879704, 4.730604], [3.152027, 6.303555, 6.306753], [4.726509, 7.879704, 7.882901], [3.151297, 6.303555, 9.458113], [4.726466, 7.879746, 11.034106], [3.147698, 9.458514, 0.004553], [4.725331, 11.031854, 1.578455], [3.155339, 9.450874, 3.159434], [4.726466, 11.030909, 4.730562], [3.151297, 9.454915, 6.306753], [4.726466, 11.030909, 7.882943], [3.155339, 9.450874, 9.454071], [4.725331, 11.031854, 11.035051], [6.302657, 0.001355, 0.004553], [7.879983, 1.575257, 1.578455], [6.302657, 0.001355, 3.153513], [7.878848, 1.576202, 4.730562], [6.302657, 0.001355, 6.306753], [7.878848, 1.576202, 7.882943], [6.302657, 0.001355, 9.459993], [7.879983, 1.575257, 11.035051], [6.302657, 3.150316, 0.004553], [7.878848, 4.727365, 1.579399], [6.302657, 3.152195, 3.155393], [7.878805, 4.727407, 4.730604], [6.302657, 3.152925, 6.306753], [7.878805, 4.727407, 7.882901], [6.302657, 3.152195, 9.458113], [7.878848, 4.727365, 11.034106], [6.302657, 6.303555, 0.004553], [7.878848, 7.879746, 1.579399], [6.302657, 6.303555, 3.156122], [7.878805, 7.879704, 4.730604], [6.302657, 6.303555, 6.306753], [7.878805, 7.879704, 7.882901], [6.302657, 6.303555, 9.457383], [7.878848, 7.879746, 11.034106], [6.302657, 9.456795, 0.004553], [7.879983, 11.031854, 1.578455], [6.302657, 9.454915, 3.155393], [7.878848, 11.030909, 4.730562], [6.302657, 9.454186, 6.306753], [7.878848, 11.030909, 7.882943], [6.302657, 9.454915, 9.458113], [7.879983, 11.031854, 11.035051], [9.481629, 0.001355, 0.004553], [11.019032, 1.587181, 1.590378], [9.457616, 0.001355, 3.151794], [11.030955, 1.575257, 4.729427], [9.455897, 0.001355, 6.306753], [11.030955, 1.575257, 7.884079], [9.457616, 0.001355, 9.461711], [11.019032, 1.587181, 11.023128], [9.457616, 3.148597, 0.004553], [11.030955, 4.726229, 1.578455], [9.449976, 3.156237, 3.159434], [11.03001, 4.727365, 4.730562], [9.454017, 3.152195, 6.306753], [11.03001, 4.727365, 7.882943], [9.449976, 3.156237, 9.454071], [11.030955, 4.726229, 11.035051], [9.455897, 6.303555, 0.004553], [11.030955, 7.880882, 1.578455], [9.454017, 6.303555, 3.155393], [11.03001, 7.879746, 4.730562], [9.453287, 6.303555, 6.306753], [11.03001, 7.879746, 7.882943], [9.454017, 6.303555, 9.458113], [11.030955, 7.880882, 11.035051], [9.457616, 9.458514, 0.004553], [11.019032, 11.01993, 1.590378], [9.449976, 9.450874, 3.159434], [11.030955, 11.031854, 4.729427], [9.454017, 9.454915, 6.306753], [11.030955, 11.031854, 7.884079], [9.449976, 9.450874, 9.454071], [11.019032, 11.01993, 11.023128]]}}, {"cell": "clean Σ3(111) tilt boundary", "k_mesh": [5, 5, 2], "energy_eV": -476871.49597638065, "stress_GPa": [[2.1327, -0.0106, -0.0031], [-0.0106, 2.119, -0.0477], [-0.0031, -0.0477, 0.9486]], "total_site_moment_bohr_magnetons": 0.0, "start_made_by": "relaxation in the learned potential PET-OMat", "start_angstrom": {"symbols": ["Mo", "Mo", "Mo", "Mo", "Mo", "Mo", "Mo", "Mo", "Mo", "Mo", "Mo", "Mo", "Mo", "Mo", "Mo", "Mo", "Mo", "Mo", "Mo", "Mo", "Mo", "Mo", "Mo", "Mo", "Mo", "Mo", "Mo", "Mo", "Mo", "Mo", "Mo", "Mo", "Mo", "Mo", "Mo", "Mo", "Mo", "Mo", "Mo", "Mo", "Mo", "Mo", "Mo", "Mo", "Mo", "Mo", "Mo", "Mo", "Mo", "Mo", "Mo", "Mo", "Mo", "Mo", "Mo", "Mo", "Mo", "Mo", "Mo", "Mo", "Mo", "Mo", "Mo", "Mo", "Mo", "Mo", "Mo", "Mo", "Mo", "Mo", "Mo", "Mo", "Mo", "Mo", "Mo", "Mo", "Mo", "Mo", "Mo", "Mo", "Mo", "Mo", "Mo", "Mo", "Mo", "Mo", "Mo", "Mo", "Mo", "Mo", "Mo", "Mo", "Mo", "Mo", "Mo", "Mo"], "cell": [[8.912657, 0.0, 0.0], [4.456328, 7.718587, 0.0], [-1.931076, 0.771859, 22.430559]], "positions": [[-0.902626, 1.562331, 17.290466], [1.399694, 2.72393, 18.512611], [3.628939, 4.012371, 19.229863], [-0.82497, 1.433999, 20.139424], [1.400977, 2.724007, 21.103054], [3.631038, 4.007791, 21.969558], [1.105023, 0.664023, 0.485486], [3.335085, 1.947806, 1.35199], [5.561031, 3.237814, 2.315621], [1.107122, 0.659443, 3.225182], [3.336367, 1.947883, 3.942433], [5.638687, 3.109482, 5.164578], [1.254547, 2.976905, 16.066221], [5.712955, 8.122096, 15.34456], [3.481143, 1.694458, 14.435229], [1.254851, 2.977047, 13.47698], [5.709964, 8.125701, 12.613772], [3.482292, 1.692371, 11.679407], [1.25377, 2.979443, 10.775637], [1.254262, 0.405406, 9.841272], [3.48121, 1.694767, 8.978065], [1.254918, 2.977355, 8.019815], [1.25127, 0.409011, 7.110484], [3.481514, 1.694908, 6.388823], [1.325538, 5.421625, 17.290466], [3.627858, 6.583223, 18.512611], [5.857103, 7.871664, 19.229863], [1.403195, 5.293293, 20.139424], [3.629141, 6.5833, 21.103054], [5.859202, 7.867084, 21.969558], [3.333187, 4.523316, 0.485486], [5.563249, 5.8071, 1.35199], [7.789195, 7.097108, 2.315621], [3.335286, 4.518736, 3.225182], [5.564531, 5.807177, 3.942433], [7.866851, 6.968776, 5.164578], [3.482712, 6.836199, 16.066221], [3.484791, 4.262803, 15.34456], [5.709307, 5.553752, 14.435229], [3.483015, 6.83634, 13.47698], [3.4818, 4.266408, 12.613772], [5.710456, 5.551664, 11.679407], [3.481934, 6.838736, 10.775637], [3.482426, 4.264699, 9.841272], [5.709375, 5.55406, 8.978065], [3.483082, 6.836649, 8.019815], [3.479435, 4.268304, 7.110484], [5.709678, 5.554202, 6.388823], [3.553702, 1.562331, 17.290466], [5.856023, 2.72393, 18.512611], [8.085267, 4.012371, 19.229863], [3.631359, 1.433999, 20.139424], [5.857305, 2.724007, 21.103054], [8.087367, 4.007791, 21.969558], [5.561351, 0.664023, 0.485486], [7.791413, 1.947806, 1.35199], [10.017359, 3.237814, 2.315621], [5.56345, 0.659443, 3.225182], [7.792695, 1.947883, 3.942433], [10.095016, 3.109482, 5.164578], [5.710876, 2.976905, 16.066221], [10.169283, 8.122096, 15.34456], [7.937472, 1.694458, 14.435229], [5.711179, 2.977047, 13.47698], [10.166292, 8.125701, 12.613772], [7.93862, 1.692371, 11.679407], [5.710098, 2.979443, 10.775637], [5.71059, 0.405406, 9.841272], [7.937539, 1.694767, 8.978065], [5.711246, 2.977355, 8.019815], [5.707599, 0.409011, 7.110484], [7.937842, 1.694908, 6.388823], [5.781867, 5.421625, 17.290466], [8.084187, 6.583223, 18.512611], [10.313432, 7.871664, 19.229863], [5.859523, 5.293293, 20.139424], [8.085469, 6.5833, 21.103054], [10.315531, 7.867084, 21.969558], [7.789516, 4.523316, 0.485486], [10.019577, 5.8071, 1.35199], [12.245523, 7.097108, 2.315621], [7.791615, 4.518736, 3.225182], [10.020859, 5.807177, 3.942433], [12.32318, 6.968776, 5.164578], [7.93904, 6.836199, 16.066221], [7.941119, 4.262803, 15.34456], [10.165636, 5.553752, 14.435229], [7.939343, 6.83634, 13.47698], [7.938128, 4.266408, 12.613772], [10.166784, 5.551664, 11.679407], [7.938262, 6.838736, 10.775637], [7.938754, 4.264699, 9.841272], [10.165703, 5.55406, 8.978065], [7.93941, 6.836649, 8.019815], [7.935763, 4.268304, 7.110484], [10.166006, 5.554202, 6.388823]]}, "relaxed_by_dft_angstrom": {"symbols": ["Mo", "Mo", "Mo", "Mo", "Mo", "Mo", "Mo", "Mo", "Mo", "Mo", "Mo", "Mo", "Mo", "Mo", "Mo", "Mo", "Mo", "Mo", "Mo", "Mo", "Mo", "Mo", "Mo", "Mo", "Mo", "Mo", "Mo", "Mo", "Mo", "Mo", "Mo", "Mo", "Mo", "Mo", "Mo", "Mo", "Mo", "Mo", "Mo", "Mo", "Mo", "Mo", "Mo", "Mo", "Mo", "Mo", "Mo", "Mo", "Mo", "Mo", "Mo", "Mo", "Mo", "Mo", "Mo", "Mo", "Mo", "Mo", "Mo", "Mo", "Mo", "Mo", "Mo", "Mo", "Mo", "Mo", "Mo", "Mo", "Mo", "Mo", "Mo", "Mo", "Mo", "Mo", "Mo", "Mo", "Mo", "Mo", "Mo", "Mo", "Mo", "Mo", "Mo", "Mo", "Mo", "Mo", "Mo", "Mo", "Mo", "Mo", "Mo", "Mo", "Mo", "Mo", "Mo", "Mo"], "cell": [[8.912657, 0.0, 0.0], [4.456328, 7.718587, 0.0], [-1.931076, 0.771859, 22.430559]], "positions": [[-0.900266, 1.562659, 17.299248], [1.403379, 2.722577, 18.505559], [3.626514, 4.017454, 19.21225], [-0.82319, 1.432791, 20.157596], [1.39836, 2.728034, 21.085466], [3.630454, 4.008203, 21.99138], [1.105607, 0.66361, 0.463664], [3.337702, 1.943779, 1.369579], [5.559251, 3.239023, 2.297448], [1.109548, 0.654359, 3.242795], [3.332682, 1.949237, 3.949485], [5.636327, 3.109155, 5.155797], [1.253321, 2.978602, 16.075356], [5.714002, 8.118224, 15.353528], [3.479322, 1.69687, 14.428457], [1.25583, 2.973703, 13.498294], [5.709014, 8.126909, 12.601157], [3.481327, 1.693572, 11.690782], [1.254734, 2.978241, 10.764262], [1.255211, 0.404198, 9.853887], [3.480231, 1.69811, 8.95675], [1.256739, 2.974943, 8.026587], [1.250223, 0.412883, 7.101516], [3.48274, 1.693211, 6.379689], [1.327898, 5.421952, 17.299248], [3.631543, 6.58187, 18.505559], [5.854678, 7.876748, 19.21225], [1.404974, 5.292084, 20.157596], [3.626524, 6.587328, 21.085466], [5.858618, 7.867497, 21.99138], [3.333771, 4.522904, 0.463664], [5.565866, 5.803073, 1.369579], [7.787415, 7.098316, 2.297448], [3.337712, 4.513653, 3.242795], [5.560846, 5.80853, 3.949485], [7.864491, 6.968448, 5.155797], [3.481485, 6.837896, 16.075356], [3.485838, 4.258931, 15.353528], [5.707486, 5.556164, 14.428457], [3.483994, 6.832996, 13.498294], [3.48085, 4.267615, 12.601157], [5.709491, 5.552866, 11.690782], [3.482898, 6.837535, 10.764262], [3.483375, 4.263492, 9.853887], [5.708395, 5.557404, 8.95675], [3.484903, 6.834237, 8.026587], [3.478387, 4.272176, 7.101516], [5.710904, 5.552505, 6.379689], [3.556062, 1.562659, 17.299248], [5.859707, 2.722577, 18.505559], [8.082842, 4.017454, 19.21225], [3.633139, 1.432791, 20.157596], [5.854688, 2.728034, 21.085466], [8.086783, 4.008203, 21.99138], [5.561936, 0.66361, 0.463664], [7.79403, 1.943779, 1.369579], [10.01558, 3.239023, 2.297448], [5.565876, 0.654359, 3.242795], [7.789011, 1.949237, 3.949485], [10.092656, 3.109155, 5.155797], [5.70965, 2.978602, 16.075356], [10.17033, 8.118224, 15.353528], [7.935651, 1.69687, 14.428457], [5.712159, 2.973703, 13.498294], [10.165342, 8.126909, 12.601157], [7.937656, 1.693572, 11.690782], [5.711063, 2.978241, 10.764262], [5.71154, 0.404198, 9.853887], [7.936559, 1.69811, 8.95675], [5.713068, 2.974943, 8.026587], [5.706552, 0.412883, 7.101516], [7.939069, 1.693211, 6.379689], [5.784226, 5.421952, 17.299248], [8.087871, 6.58187, 18.505559], [10.311006, 7.876748, 19.21225], [5.861303, 5.292084, 20.157596], [8.082852, 6.587328, 21.085466], [10.314947, 7.867497, 21.99138], [7.7901, 4.522904, 0.463664], [10.022194, 5.803073, 1.369579], [12.243744, 7.098316, 2.297448], [7.79404, 4.513653, 3.242795], [10.017175, 5.80853, 3.949485], [12.32082, 6.968448, 5.155797], [7.937814, 6.837896, 16.075356], [7.942166, 4.258931, 15.353528], [10.163815, 5.556164, 14.428457], [7.940323, 6.832996, 13.498294], [7.937178, 4.267615, 12.601157], [10.16582, 5.552866, 11.690782], [7.939227, 6.837535, 10.764262], [7.939704, 4.263492, 9.853887], [10.164723, 5.557404, 8.95675], [7.941232, 6.834237, 8.026587], [7.934716, 4.272176, 7.101516], [10.167233, 5.552505, 6.379689]]}}, {"cell": "Σ3(111) tilt boundary with one Ru", "site": "in place of one Mo, 0.2 Å from site 1, with like sites only 2.45 Å apart, 11 neighbours at 2.45–3.00 Å and the next at 4.08", "energy_from_the_grain_eV": -1.112, "k_mesh": [5, 5, 2], "energy_eV": -477795.10822700587, "stress_GPa": [[2.5977, -0.0032, 0.1132], [-0.0032, 2.6016, -0.1814], [0.1132, -0.1814, 1.4048]], "total_site_moment_bohr_magnetons": 0.0, "start_made_by": "relaxation in the learned potential PET-OMat", "start_angstrom": {"symbols": ["Mo", "Mo", "Mo", "Mo", "Mo", "Mo", "Mo", "Mo", "Mo", "Mo", "Mo", "Mo", "Mo", "Mo", "Mo", "Mo", "Mo", "Mo", "Mo", "Mo", "Mo", "Mo", "Mo", "Mo", "Mo", "Mo", "Mo", "Mo", "Mo", "Mo", "Mo", "Mo", "Mo", "Mo", "Mo", "Mo", "Mo", "Mo", "Mo", "Mo", "Mo", "Mo", "Mo", "Mo", "Mo", "Mo", "Mo", "Mo", "Mo", "Mo", "Mo", "Mo", "Mo", "Mo", "Mo", "Mo", "Mo", "Mo", "Mo", "Mo", "Mo", "Mo", "Mo", "Mo", "Mo", "Mo", "Mo", "Mo", "Mo", "Mo", "Mo", "Mo", "Mo", "Mo", "Mo", "Mo", "Mo", "Mo", "Mo", "Mo", "Mo", "Mo", "Ru", "Mo", "Mo", "Mo", "Mo", "Mo", "Mo", "Mo", "Mo", "Mo", "Mo", "Mo", "Mo", "Mo"], "cell": [[8.912657, 0.0, 0.0], [4.456328, 7.718587, 0.0], [-1.931076, 0.771859, 22.430559]], "positions": [[-0.899557, 1.56336, 17.306952], [1.392307, 2.708301, 18.513667], [3.614713, 4.002757, 19.222053], [-0.835195, 1.416267, 20.167686], [1.385694, 2.711435, 21.100573], [3.61919, 3.990813, 22.001986], [1.094337, 0.645744, 0.487476], [3.334267, 1.930774, 1.393143], [5.547926, 3.222909, 2.292288], [1.098696, 0.637447, 3.253079], [3.323941, 1.934033, 3.959351], [5.635932, 3.109497, 5.170618], [1.265991, 2.997901, 16.081867], [5.726084, 8.138581, 15.355814], [3.492273, 1.718243, 14.431734], [1.267862, 2.996168, 13.49934], [5.720884, 8.148113, 12.603248], [3.492572, 1.715086, 11.69252], [1.26616, 3.002815, 10.762002], [1.265398, 0.427803, 9.851933], [3.492049, 1.724017, 8.959888], [1.268322, 3.0171, 8.014713], [1.260682, 0.436071, 7.125677], [3.492486, 1.705227, 6.388638], [1.329168, 5.422175, 17.305134], [3.61938, 6.565869, 18.513441], [5.840512, 7.863398, 19.219877], [1.392661, 5.275872, 20.167917], [3.614776, 6.572281, 21.100339], [5.842406, 7.853265, 22.005642], [3.317692, 4.508552, 0.477641], [5.555081, 5.77834, 1.392234], [7.796288, 7.068988, 2.327592], [3.334075, 4.49492, 3.288219], [5.549918, 5.792191, 3.959707], [7.851088, 6.974391, 5.185895], [3.494618, 6.858135, 16.082002], [3.498543, 4.278786, 15.35879], [5.719638, 5.576168, 14.431603], [3.494249, 6.85232, 13.499644], [3.491911, 4.289311, 12.60105], [5.72086, 5.574481, 11.692152], [3.492372, 6.857777, 10.762345], [3.491868, 4.286717, 9.850526], [5.717589, 5.575781, 8.959086], [3.481734, 6.846967, 8.019694], [3.468785, 4.305591, 7.082895], [5.726532, 5.579078, 6.389621], [3.556509, 1.563779, 17.305994], [5.846343, 2.708073, 18.514334], [8.070972, 4.000474, 19.219639], [3.620897, 1.416546, 20.168446], [5.843604, 2.711412, 21.101021], [8.075084, 3.983649, 22.004804], [5.550607, 0.640189, 0.479327], [7.77447, 1.931592, 1.394846], [10.003789, 3.243392, 2.325559], [5.550487, 0.631278, 3.296203], [7.77182, 1.936363, 3.959163], [10.093718, 3.085856, 5.175188], [5.722853, 2.998307, 16.08255], [10.183456, 8.13839, 15.358217], [7.947982, 1.717839, 14.431976], [5.723856, 2.994405, 13.501245], [10.177273, 8.146872, 12.602204], [7.949255, 1.714852, 11.693232], [5.721967, 3.000349, 10.767338], [5.723223, 0.42458, 9.854246], [7.946013, 1.722394, 8.961129], [5.723133, 2.999017, 8.029215], [5.718976, 0.425381, 7.110224], [7.951906, 1.709024, 6.387663], [5.784192, 5.422581, 17.305575], [8.075636, 6.566683, 18.509122], [10.301334, 7.863188, 19.219871], [5.849282, 5.275797, 20.168083], [8.071102, 6.571472, 21.078098], [10.309016, 7.854035, 22.005066], [7.783847, 4.508623, 0.478139], [10.012286, 5.783848, 1.314217], [12.211822, 7.069317, 2.328345], [7.781523, 4.5038, 3.295183], [10.011727, 5.784542, 3.827638], [12.338061, 6.974672, 5.182454], [7.950435, 6.85789, 16.078118], [7.955063, 4.278407, 15.35814], [10.176904, 5.576377, 14.432296], [7.953684, 6.852538, 13.498952], [7.950202, 4.289221, 12.601468], [10.177462, 5.574208, 11.682268], [7.951835, 6.858412, 10.762224], [7.953063, 4.286084, 9.852836], [10.175168, 5.579159, 8.930151], [7.963964, 6.849271, 8.025018], [7.960451, 4.30019, 7.097844], [10.166217, 5.591083, 6.246762]]}, "relaxed_by_dft_angstrom": {"symbols": ["Mo", "Mo", "Mo", "Mo", "Mo", "Mo", "Mo", "Mo", "Mo", "Mo", "Mo", "Mo", "Mo", "Mo", "Mo", "Mo", "Mo", "Mo", "Mo", "Mo", "Mo", "Mo", "Mo", "Mo", "Mo", "Mo", "Mo", "Mo", "Mo", "Mo", "Mo", "Mo", "Mo", "Mo", "Mo", "Mo", "Mo", "Mo", "Mo", "Mo", "Mo", "Mo", "Mo", "Mo", "Mo", "Mo", "Mo", "Mo", "Mo", "Mo", "Mo", "Mo", "Mo", "Mo", "Mo", "Mo", "Mo", "Mo", "Mo", "Mo", "Mo", "Mo", "Mo", "Mo", "Mo", "Mo", "Mo", "Mo", "Mo", "Mo", "Mo", "Mo", "Mo", "Mo", "Mo", "Mo", "Mo", "Mo", "Mo", "Mo", "Mo", "Mo", "Ru", "Mo", "Mo", "Mo", "Mo", "Mo", "Mo", "Mo", "Mo", "Mo", "Mo", "Mo", "Mo", "Mo"], "cell": [[8.912657, 0.0, 0.0], [4.456328, 7.718587, 0.0], [-1.931076, 0.771859, 22.430559]], "positions": [[-0.900847, 1.567097, 17.297704], [1.394465, 2.707172, 18.514133], [3.617137, 4.001528, 19.220659], [-0.833639, 1.413885, 20.159349], [1.389694, 2.710546, 21.099899], [3.621736, 3.987376, 22.003073], [1.097559, 0.64217, 0.495689], [3.338605, 1.927849, 1.3933], [5.552382, 3.21745, 2.297594], [1.102065, 0.635488, 3.275655], [3.326721, 1.931422, 3.951784], [5.637786, 3.11009, 5.17883], [1.263523, 2.99592, 16.082687], [5.725129, 8.137762, 15.3518], [3.490934, 1.720277, 14.430596], [1.266801, 2.996933, 13.498194], [5.719323, 8.149954, 12.604143], [3.490635, 1.716662, 11.690515], [1.263359, 3.003848, 10.763577], [1.261454, 0.432046, 9.850889], [3.485556, 1.726431, 8.957909], [1.265873, 3.022382, 8.00942], [1.251587, 0.440851, 7.124079], [3.490135, 1.701071, 6.377488], [1.327891, 5.423379, 17.302278], [3.6204, 6.562693, 18.513488], [5.842859, 7.862561, 19.221827], [1.394982, 5.273352, 20.166196], [3.617356, 6.569322, 21.098466], [5.840615, 7.852833, 22.003767], [3.316965, 4.508318, 0.478095], [5.558951, 5.775877, 1.390471], [7.805552, 7.062951, 2.337978], [3.343378, 4.489974, 3.296679], [5.55369, 5.785467, 3.946641], [7.871305, 6.965854, 5.206545], [3.494196, 6.861087, 16.082659], [3.496211, 4.278498, 15.358734], [5.717698, 5.576918, 14.430514], [3.493316, 6.852512, 13.498748], [3.49028, 4.291124, 12.601025], [5.719006, 5.577255, 11.689368], [3.491522, 6.861885, 10.764032], [3.488917, 4.289116, 9.850835], [5.71281, 5.579889, 8.955636], [3.479074, 6.849413, 8.016848], [3.463274, 4.309603, 7.080755], [5.727185, 5.586666, 6.375296], [3.55708, 1.563032, 17.305167], [5.846252, 2.707095, 18.513378], [8.072672, 3.997615, 19.223563], [3.622203, 1.412645, 20.167039], [5.844279, 2.710946, 21.100275], [8.077145, 3.976389, 22.003458], [5.551907, 0.632129, 0.478831], [7.774189, 1.931006, 1.397015], [10.007945, 3.237804, 2.323182], [5.555563, 0.627133, 3.321224], [7.78647, 1.928009, 3.953847], [10.090851, 3.106956, 5.182077], [5.722265, 2.997469, 16.080792], [10.180693, 8.13753, 15.353691], [7.947162, 1.719042, 14.430258], [5.721632, 2.995862, 13.498754], [10.175516, 8.149492, 12.603302], [7.947387, 1.716926, 11.692279], [5.719378, 3.003585, 10.764528], [5.720824, 0.42888, 9.85374], [7.944414, 1.723822, 8.960699], [5.716701, 3.005623, 8.025947], [5.71173, 0.423614, 7.124613], [7.943693, 1.712813, 6.382002], [5.786396, 5.42322, 17.304331], [8.07812, 6.563408, 18.504888], [10.304762, 7.863401, 19.22198], [5.851021, 5.274225, 20.166879], [8.073948, 6.570256, 21.081397], [10.314844, 7.853686, 22.003271], [7.789623, 4.509964, 0.477752], [10.011012, 5.786144, 1.307751], [12.215934, 7.066176, 2.328491], [7.783755, 4.499525, 3.312685], [10.028714, 5.768164, 3.803493], [12.321094, 6.972549, 5.19217], [7.948441, 6.858285, 16.075383], [7.953264, 4.278749, 15.354711], [10.17694, 5.576972, 14.432258], [7.951676, 6.852983, 13.497078], [7.94801, 4.291086, 12.602567], [10.175539, 5.577038, 11.682246], [7.947255, 6.862153, 10.76408], [7.950184, 4.287809, 9.852578], [10.173351, 5.579718, 8.934583], [7.957792, 6.854021, 8.027394], [7.955786, 4.307426, 7.107496], [10.156414, 5.602094, 6.239955]]}}, {"cell": "Σ3(111) tilt boundary with one Ru", "site": "in place of one Mo, 0.0 Å from site 3, 14 neighbours at 2.72–3.29 Å and the next at 4.45", "energy_from_the_grain_eV": -0.768, "k_mesh": [5, 5, 2], "energy_eV": -477794.76506248856, "stress_GPa": [[2.5701, -0.0072, 0.0792], [-0.0072, 2.5602, -0.1382], [0.0792, -0.1382, 1.323]], "total_site_moment_bohr_magnetons": 0.0, "start_made_by": "relaxation in the learned potential PET-OMat", "start_angstrom": {"symbols": ["Mo", "Mo", "Mo", "Mo", "Mo", "Mo", "Mo", "Mo", "Mo", "Mo", "Mo", "Mo", "Mo", "Mo", "Mo", "Mo", "Mo", "Mo", "Mo", "Mo", "Mo", "Mo", "Mo", "Mo", "Mo", "Mo", "Mo", "Mo", "Mo", "Mo", "Mo", "Mo", "Mo", "Mo", "Mo", "Mo", "Mo", "Mo", "Mo", "Mo", "Mo", "Mo", "Mo", "Mo", "Mo", "Mo", "Mo", "Mo", "Ru", "Mo", "Mo", "Mo", "Mo", "Mo", "Mo", "Mo", "Mo", "Mo", "Mo", "Mo", "Mo", "Mo", "Mo", "Mo", "Mo", "Mo", "Mo", "Mo", "Mo", "Mo", "Mo", "Mo", "Mo", "Mo", "Mo", "Mo", "Mo", "Mo", "Mo", "Mo", "Mo", "Mo", "Mo", "Mo", "Mo", "Mo", "Mo", "Mo", "Mo", "Mo", "Mo", "Mo", "Mo", "Mo", "Mo", "Mo"], "cell": [[8.912657, 0.0, 0.0], [4.456328, 7.718587, 0.0], [-1.931076, 0.771859, 22.430559]], "positions": [[-0.897899, 1.577776, 17.305715], [1.417561, 2.72008, 18.516052], [3.634629, 4.014356, 19.194488], [-0.814295, 1.436843, 20.152256], [1.404913, 2.733447, 21.082495], [3.638881, 4.009203, 21.98608], [1.113744, 0.667373, 0.461582], [3.344607, 1.949454, 1.368604], [5.566867, 3.245571, 2.299665], [1.117077, 0.660068, 3.242461], [3.339706, 1.955464, 3.951729], [5.638401, 3.112694, 5.159694], [1.252611, 2.9839, 16.081338], [5.713796, 8.125925, 15.380605], [3.473566, 1.700066, 14.445625], [1.253365, 2.97544, 13.508308], [5.70669, 8.131769, 12.615847], [3.47726, 1.694686, 11.693616], [1.250212, 2.980376, 10.77501], [1.250108, 0.406226, 9.862181], [3.475555, 1.700498, 8.964499], [1.252019, 2.977294, 8.034147], [1.246165, 0.415806, 7.109047], [3.478022, 1.696334, 6.384065], [1.320668, 5.420475, 17.304583], [3.641323, 6.583466, 18.506113], [5.868419, 7.883978, 19.194775], [1.413805, 5.295077, 20.151873], [3.634846, 6.591714, 21.079249], [5.870237, 7.873712, 21.985816], [3.342792, 4.528389, 0.461431], [5.573203, 5.808593, 1.366345], [7.794403, 7.103506, 2.299349], [3.345401, 4.519745, 3.242412], [5.568202, 5.814892, 3.951672], [7.866386, 6.971562, 5.159407], [3.473704, 6.84517, 16.084798], [3.479746, 4.258768, 15.380673], [5.701556, 5.560219, 14.443849], [3.47852, 6.836769, 13.513821], [3.475459, 4.266845, 12.615711], [5.703631, 5.556203, 11.702225], [3.478142, 6.83981, 10.777231], [3.478746, 4.266018, 9.862416], [5.703557, 5.559996, 8.96469], [3.480459, 6.836331, 8.034776], [3.474286, 4.274909, 7.108936], [5.706059, 5.555905, 6.384326], [3.558681, 1.56371, 17.305639], [5.864244, 2.716583, 18.511914], [8.089634, 4.026098, 19.215047], [3.641238, 1.437781, 20.149572], [5.86186, 2.732186, 21.084641], [8.094284, 4.013818, 21.988658], [5.568855, 0.669698, 0.470881], [7.801602, 1.94936, 1.368696], [10.022971, 3.244845, 2.298617], [5.573549, 0.660191, 3.243146], [7.796989, 1.955431, 3.952331], [10.094403, 3.112604, 5.159494], [5.692394, 2.985571, 16.077713], [10.158383, 8.125748, 15.381048], [7.928495, 1.701184, 14.446961], [5.70625, 2.976999, 13.50888], [10.157305, 8.131626, 12.615585], [7.932814, 1.694442, 11.702862], [5.70627, 2.980581, 10.775076], [5.707705, 0.406097, 9.861737], [7.932097, 1.700236, 8.965061], [5.708391, 2.977348, 8.034572], [5.702299, 0.41572, 7.109155], [7.934084, 1.696255, 6.384725], [5.796816, 5.420059, 17.301995], [8.100527, 6.591742, 18.509544], [10.316276, 7.883034, 19.194707], [5.870247, 5.294927, 20.149023], [8.090761, 6.595426, 21.084842], [10.319571, 7.874018, 21.986027], [7.796695, 4.5288, 0.461133], [10.029553, 5.808558, 1.368866], [12.251808, 7.10363, 2.299037], [7.801469, 4.519631, 3.242084], [10.024638, 5.814313, 3.952527], [12.322761, 6.97178, 5.15974], [7.927066, 6.851331, 16.074892], [7.940428, 4.259086, 15.359894], [10.157023, 5.561222, 14.444817], [7.935014, 6.8348, 13.51104], [7.932807, 4.269531, 12.613054], [10.16216, 5.55626, 11.702536], [7.934379, 6.839597, 10.775021], [7.935333, 4.26551, 9.862669], [10.160575, 5.559899, 8.964881], [7.936412, 6.836387, 8.034896], [7.93055, 4.27494, 7.109226], [10.162442, 5.555902, 6.384859]]}, "relaxed_by_dft_angstrom": {"symbols": ["Mo", "Mo", "Mo", "Mo", "Mo", "Mo", "Mo", "Mo", "Mo", "Mo", "Mo", "Mo", "Mo", "Mo", "Mo", "Mo", "Mo", "Mo", "Mo", "Mo", "Mo", "Mo", "Mo", "Mo", "Mo", "Mo", "Mo", "Mo", "Mo", "Mo", "Mo", "Mo", "Mo", "Mo", "Mo", "Mo", "Mo", "Mo", "Mo", "Mo", "Mo", "Mo", "Mo", "Mo", "Mo", "Mo", "Mo", "Mo", "Ru", "Mo", "Mo", "Mo", "Mo", "Mo", "Mo", "Mo", "Mo", "Mo", "Mo", "Mo", "Mo", "Mo", "Mo", "Mo", "Mo", "Mo", "Mo", "Mo", "Mo", "Mo", "Mo", "Mo", "Mo", "Mo", "Mo", "Mo", "Mo", "Mo", "Mo", "Mo", "Mo", "Mo", "Mo", "Mo", "Mo", "Mo", "Mo", "Mo", "Mo", "Mo", "Mo", "Mo", "Mo", "Mo", "Mo", "Mo"], "cell": [[8.912657, 0.0, 0.0], [4.456328, 7.718587, 0.0], [-1.931076, 0.771859, 22.430559]], "positions": [[-0.900503, 1.583737, 17.296588], [1.422825, 2.727077, 18.515142], [3.629591, 4.026013, 19.207203], [-0.818853, 1.440249, 20.145744], [1.402753, 2.735979, 21.084034], [3.636754, 4.011691, 21.985968], [1.112001, 0.669484, 0.464539], [3.340934, 1.952913, 1.3682], [5.565825, 3.245824, 2.302232], [1.115816, 0.660218, 3.24084], [3.338507, 1.956051, 3.953284], [5.636941, 3.113167, 5.159317], [1.250302, 2.971268, 16.080813], [5.720804, 8.117183, 15.380368], [3.475885, 1.698058, 14.440093], [1.253509, 2.974995, 13.509738], [5.709648, 8.129598, 12.616676], [3.47791, 1.693487, 11.69518], [1.24891, 2.980293, 10.775725], [1.251083, 0.405688, 9.860542], [3.475794, 1.700082, 8.96772], [1.25143, 2.977287, 8.033938], [1.245229, 0.415211, 7.109045], [3.47778, 1.695875, 6.386457], [1.316498, 5.418358, 17.302914], [3.636428, 6.587904, 18.506773], [5.862715, 7.890847, 19.19651], [1.409038, 5.301485, 20.148462], [3.631157, 6.597584, 21.079239], [5.869175, 7.877135, 21.985467], [3.341889, 4.532335, 0.46375], [5.572035, 5.810643, 1.36445], [7.794369, 7.105838, 2.301381], [3.344938, 4.520698, 3.241664], [5.56827, 5.815166, 3.952124], [7.865365, 6.973397, 5.158758], [3.478581, 6.838593, 16.086634], [3.486164, 4.249122, 15.391078], [5.704397, 5.554505, 14.449419], [3.483806, 6.83045, 13.51556], [3.477683, 4.262439, 12.616343], [5.704925, 5.554242, 11.69943], [3.478708, 6.839472, 10.780058], [3.479091, 4.264747, 9.861231], [5.702893, 5.559516, 8.96687], [3.479964, 6.836196, 8.035039], [3.473418, 4.275118, 7.108973], [5.705932, 5.554513, 6.384205], [3.565696, 1.568616, 17.303265], [5.850248, 2.732457, 18.514827], [8.090748, 4.024565, 19.207986], [3.639247, 1.438444, 20.156069], [5.863222, 2.735171, 21.084928], [8.092984, 4.015892, 21.987412], [5.567417, 0.672339, 0.47041], [7.802042, 1.95266, 1.367827], [10.022295, 3.247205, 2.298289], [5.572132, 0.661341, 3.237206], [7.797271, 1.955962, 3.952558], [10.093514, 3.114097, 5.159538], [5.70453, 2.964664, 16.074354], [10.168362, 8.116136, 15.369063], [7.933653, 1.696085, 14.444517], [5.710579, 2.976585, 13.508525], [10.159299, 8.128967, 12.615757], [7.935, 1.691899, 11.700308], [5.708632, 2.98054, 10.77564], [5.706793, 0.405764, 9.860456], [7.932222, 1.699419, 8.965828], [5.708336, 2.977494, 8.03396], [5.701649, 0.415494, 7.109471], [7.93378, 1.695387, 6.384972], [5.798952, 5.416177, 17.31049], [8.085929, 6.593177, 18.509646], [10.308089, 7.890273, 19.185046], [5.867246, 5.299472, 20.14981], [8.089356, 6.593438, 21.083989], [10.316415, 7.877563, 21.985659], [7.793947, 4.532482, 0.463833], [10.028251, 5.808277, 1.367821], [12.250929, 7.105628, 2.300791], [7.800344, 4.520628, 3.241389], [10.024917, 5.81541, 3.952796], [12.321757, 6.973323, 5.159367], [7.942026, 6.849229, 16.073348], [7.942212, 4.260138, 15.367178], [10.16324, 5.553405, 14.446224], [7.937552, 6.831142, 13.509323], [7.934242, 4.268, 12.613779], [10.164462, 5.553706, 11.700284], [7.934932, 6.837011, 10.775441], [7.935665, 4.264605, 9.861129], [10.161224, 5.559463, 8.966361], [7.935777, 6.835665, 8.03408], [7.929873, 4.274842, 7.109004], [10.161917, 5.555226, 6.385233]]}}, {"cell": "Σ3(111) tilt boundary with one Ru", "site": "in place of one Mo, 0.0 Å from site 2, 13 neighbours at 2.63–3.27 Å and the next at 3.85", "energy_from_the_grain_eV": -0.383, "k_mesh": [5, 5, 2], "energy_eV": -477794.3807995914, "stress_GPa": [[2.4177, -0.0101, 0.15], [-0.0101, 2.4112, -0.274], [0.15, -0.274, 1.2903]], "total_site_moment_bohr_magnetons": 0.0, "start_made_by": "relaxation in the learned potential PET-OMat", "start_angstrom": {"symbols": ["Mo", "Mo", "Mo", "Mo", "Mo", "Mo", "Mo", "Mo", "Mo", "Mo", "Mo", "Mo", "Mo", "Mo", "Mo", "Mo", "Mo", "Mo", "Mo", "Mo", "Mo", "Mo", "Mo", "Mo", "Mo", "Mo", "Mo", "Mo", "Mo", "Mo", "Mo", "Mo", "Mo", "Mo", "Mo", "Mo", "Mo", "Mo", "Mo", "Mo", "Mo", "Mo", "Mo", "Mo", "Mo", "Mo", "Mo", "Mo", "Mo", "Mo", "Mo", "Mo", "Mo", "Mo", "Mo", "Mo", "Mo", "Mo", "Mo", "Mo", "Mo", "Mo", "Mo", "Mo", "Mo", "Mo", "Mo", "Mo", "Mo", "Mo", "Ru", "Mo", "Mo", "Mo", "Mo", "Mo", "Mo", "Mo", "Mo", "Mo", "Mo", "Mo", "Mo", "Mo", "Mo", "Mo", "Mo", "Mo", "Mo", "Mo", "Mo", "Mo", "Mo", "Mo", "Mo", "Mo"], "cell": [[8.912657, 0.0, 0.0], [4.456328, 7.718587, 0.0], [-1.931076, 0.771859, 22.430559]], "positions": [[-0.898887, 1.563115, 17.303732], [1.406157, 2.710431, 18.508334], [3.629771, 4.004769, 19.217673], [-0.819428, 1.418288, 20.164514], [1.401997, 2.713312, 21.092811], [3.635015, 3.991441, 21.999571], [1.1108, 0.645112, 0.47279], [3.343271, 1.926908, 1.37947], [5.565107, 3.218258, 2.314501], [1.116703, 0.632834, 3.248203], [3.327441, 1.93556, 3.971013], [5.641826, 3.092688, 5.181677], [1.252571, 2.995948, 16.078934], [5.714171, 8.135931, 15.355966], [3.477614, 1.715579, 14.431938], [1.254648, 2.992491, 13.495344], [5.707555, 8.148719, 12.599408], [3.481774, 1.712261, 11.687161], [1.251702, 2.999751, 10.754234], [1.252608, 0.429573, 9.848436], [3.484264, 1.715402, 8.955495], [1.253128, 2.998073, 8.007394], [1.246314, 0.452719, 7.084392], [3.50736, 1.704235, 6.394328], [1.329481, 5.422667, 17.303913], [3.633903, 6.569653, 18.509204], [5.858009, 7.8645, 19.217256], [1.408892, 5.277731, 20.164513], [3.630227, 6.572594, 21.092424], [5.86397, 7.851964, 21.999388], [3.340545, 4.50623, 0.473052], [5.57031, 5.78685, 1.376475], [7.795776, 7.081292, 2.312893], [3.350445, 4.498034, 3.249431], [5.56418, 5.79511, 3.960441], [7.887632, 6.973484, 5.179451], [3.481817, 6.854757, 16.07971], [3.485724, 4.276255, 15.35606], [5.706575, 5.574561, 14.43009], [3.483618, 6.851228, 13.498722], [3.477298, 4.28599, 12.599779], [5.707437, 5.573111, 11.687574], [3.478086, 6.85979, 10.763633], [3.476803, 4.283646, 9.850186], [5.705335, 5.579506, 8.960042], [3.512936, 6.839464, 8.03042], [3.461212, 4.289799, 7.091103], [5.708933, 5.572834, 6.386962], [3.557386, 1.56336, 17.303531], [5.862534, 2.710492, 18.509103], [8.08629, 4.004928, 19.217062], [3.636639, 1.418784, 20.164349], [5.858666, 2.713395, 21.092434], [8.091363, 3.992256, 21.997582], [5.566798, 0.647267, 0.473551], [7.798768, 1.92735, 1.378833], [10.022789, 3.218437, 2.301215], [5.573075, 0.637183, 3.254353], [7.810607, 1.937559, 3.963089], [10.09348, 3.113392, 5.151551], [5.709083, 2.996299, 16.079858], [10.170496, 8.135385, 15.356612], [7.935505, 1.715483, 14.431697], [5.71081, 2.993236, 13.499034], [10.163807, 8.146283, 12.611672], [7.933336, 1.711971, 11.687187], [5.708574, 2.996658, 10.764294], [5.710606, 0.424515, 9.852364], [7.925501, 1.714563, 8.952976], [5.709898, 3.032001, 8.040841], [5.696731, 0.444781, 7.146818], [7.903763, 1.704583, 6.392547], [5.785413, 5.422723, 17.303499], [8.09085, 6.569715, 18.509152], [10.314318, 7.86453, 19.217521], [5.864504, 5.278155, 20.164225], [8.08665, 6.572448, 21.091777], [10.31848, 7.852042, 21.999446], [7.793564, 4.506404, 0.472742], [10.026843, 5.786007, 1.377827], [12.245861, 7.081767, 2.31251], [7.79138, 4.499747, 3.248575], [10.02294, 5.769049, 3.95354], [12.298241, 6.97909, 5.178788], [7.936606, 6.854724, 16.079934], [7.942255, 4.276347, 15.356024], [10.16302, 5.573908, 14.431672], [7.938261, 6.851319, 13.498843], [7.937519, 4.286035, 12.600011], [10.164005, 5.576068, 11.686842], [7.939388, 6.859928, 10.763972], [7.941426, 4.283159, 9.851451], [10.161981, 5.590586, 8.950441], [7.907935, 6.839712, 8.035766], [7.944991, 4.289477, 7.09453], [10.161634, 5.609642, 6.389204]]}, "relaxed_by_dft_angstrom": {"symbols": ["Mo", "Mo", "Mo", "Mo", "Mo", "Mo", "Mo", "Mo", "Mo", "Mo", "Mo", "Mo", "Mo", "Mo", "Mo", "Mo", "Mo", "Mo", "Mo", "Mo", "Mo", "Mo", "Mo", "Mo", "Mo", "Mo", "Mo", "Mo", "Mo", "Mo", "Mo", "Mo", "Mo", "Mo", "Mo", "Mo", "Mo", "Mo", "Mo", "Mo", "Mo", "Mo", "Mo", "Mo", "Mo", "Mo", "Mo", "Mo", "Mo", "Mo", "Mo", "Mo", "Mo", "Mo", "Mo", "Mo", "Mo", "Mo", "Mo", "Mo", "Mo", "Mo", "Mo", "Mo", "Mo", "Mo", "Mo", "Mo", "Mo", "Mo", "Ru", "Mo", "Mo", "Mo", "Mo", "Mo", "Mo", "Mo", "Mo", "Mo", "Mo", "Mo", "Mo", "Mo", "Mo", "Mo", "Mo", "Mo", "Mo", "Mo", "Mo", "Mo", "Mo", "Mo", "Mo", "Mo"], "cell": [[8.912657, 0.0, 0.0], [4.456328, 7.718587, 0.0], [-1.931076, 0.771859, 22.430559]], "positions": [[-0.898446, 1.564438, 17.30027], [1.40783, 2.706582, 18.508437], [3.631447, 4.001225, 19.218574], [-0.817967, 1.41433, 20.161881], [1.404435, 2.709288, 21.094328], [3.637733, 3.986257, 21.998167], [1.114285, 0.638155, 0.472101], [3.349423, 1.921538, 1.378847], [5.571852, 3.210081, 2.318529], [1.12052, 0.625306, 3.234328], [3.325456, 1.92922, 3.972896], [5.640491, 3.08249, 5.189603], [1.253812, 2.99457, 16.079752], [5.713931, 8.135339, 15.358228], [3.47718, 1.717368, 14.433864], [1.2541, 2.99329, 13.496683], [5.706183, 8.151626, 12.602458], [3.482795, 1.713951, 11.689784], [1.249495, 3.00366, 10.752389], [1.248536, 0.433233, 9.848118], [3.484888, 1.717229, 8.957581], [1.248263, 3.004955, 8.000161], [1.239887, 0.454372, 7.090586], [3.503836, 1.7146, 6.40272], [1.329632, 5.423114, 17.300862], [3.635592, 6.565611, 18.507959], [5.860511, 7.862139, 19.217775], [1.410312, 5.273992, 20.162082], [3.633159, 6.568723, 21.091326], [5.866884, 7.847316, 21.99878], [3.345323, 4.501584, 0.472334], [5.573236, 5.782124, 1.366939], [7.80227, 7.072064, 2.31498], [3.354296, 4.492067, 3.240302], [5.569657, 5.785992, 3.944989], [7.897727, 6.984786, 5.184043], [3.481813, 6.854611, 16.079807], [3.485304, 4.276331, 15.358022], [5.705931, 5.576372, 14.430851], [3.484805, 6.851765, 13.499008], [3.475721, 4.288327, 12.602867], [5.705558, 5.576586, 11.688463], [3.473431, 6.865671, 10.766493], [3.473366, 4.289894, 9.849553], [5.700346, 5.584617, 8.965172], [3.504485, 6.847832, 8.022224], [3.458811, 4.299173, 7.095959], [5.702107, 5.584402, 6.370728], [3.557603, 1.564479, 17.29952], [5.862861, 2.705745, 18.507934], [8.08787, 4.002069, 19.216405], [3.638462, 1.414494, 20.163027], [5.861072, 2.708913, 21.09318], [8.093957, 3.987345, 21.996073], [5.569222, 0.642877, 0.477847], [7.798787, 1.922726, 1.378725], [10.028399, 3.211278, 2.29362], [5.578438, 0.629511, 3.28078], [7.831063, 1.931753, 3.966351], [10.090736, 3.118088, 5.134555], [5.709771, 2.997656, 16.079442], [10.170245, 8.135608, 15.354551], [7.935719, 1.717237, 14.433953], [5.710113, 2.997322, 13.499177], [10.161951, 8.149075, 12.615216], [7.92933, 1.714075, 11.68992], [5.705719, 2.998961, 10.766286], [5.707021, 0.42815, 9.848779], [7.918151, 1.715588, 8.956809], [5.706605, 3.044391, 8.039535], [5.690036, 0.454204, 7.128991], [7.894612, 1.720053, 6.401449], [5.785531, 5.424148, 17.302047], [8.092071, 6.566823, 18.508704], [10.315661, 7.861475, 19.216653], [5.866821, 5.273634, 20.161308], [8.089329, 6.569311, 21.093264], [10.320581, 7.847583, 21.999362], [7.795808, 4.501414, 0.472135], [10.029384, 5.784086, 1.378671], [12.249984, 7.074776, 2.311793], [7.797976, 4.493065, 3.2443], [10.032596, 5.748963, 3.958636], [12.284142, 6.990815, 5.178636], [7.936957, 6.854287, 16.079941], [7.942787, 4.276144, 15.357754], [10.16272, 5.573822, 14.433995], [7.935375, 6.851645, 13.499228], [7.936531, 4.288367, 12.603518], [10.162305, 5.581195, 11.690141], [7.937614, 6.865548, 10.76588], [7.938504, 4.28885, 9.851599], [10.159265, 5.598496, 8.955633], [7.903697, 6.845039, 8.030665], [7.933019, 4.299327, 7.104831], [10.150558, 5.618579, 6.398263]]}}, {"cell": "clean Σ5(310) tilt boundary", "k_mesh": [4, 3, 2], "energy_eV": -536478.7036538422, "stress_GPa": [[3.341, 0.0, -0.0], [0.0, 1.9473, -0.0], [-0.0, -0.0, 0.4191]], "total_site_moment_bohr_magnetons": 0.0, "start_made_by": "relaxation in the learned potential PET-OMat", "start_angstrom": {"symbols": ["Mo", "Mo", "Mo", "Mo", "Mo", "Mo", "Mo", "Mo", "Mo", "Mo", "Mo", "Mo", "Mo", "Mo", "Mo", "Mo", "Mo", "Mo", "Mo", "Mo", "Mo", "Mo", "Mo", "Mo", "Mo", "Mo", "Mo", "Mo", "Mo", "Mo", "Mo", "Mo", "Mo", "Mo", "Mo", "Mo", "Mo", "Mo", "Mo", "Mo", "Mo", "Mo", "Mo", "Mo", "Mo", "Mo", "Mo", "Mo", "Mo", "Mo", "Mo", "Mo", "Mo", "Mo", "Mo", "Mo", "Mo", "Mo", "Mo", "Mo", "Mo", "Mo", "Mo", "Mo", "Mo", "Mo", "Mo", "Mo", "Mo", "Mo", "Mo", "Mo", "Mo", "Mo", "Mo", "Mo", "Mo", "Mo", "Mo", "Mo", "Mo", "Mo", "Mo", "Mo", "Mo", "Mo", "Mo", "Mo", "Mo", "Mo", "Mo", "Mo", "Mo", "Mo", "Mo", "Mo", "Mo", "Mo", "Mo", "Mo", "Mo", "Mo", "Mo", "Mo", "Mo", "Mo", "Mo", "Mo"], "cell": [[9.4533, 0.0, 0.0], [0.0, 9.964653, 0.0], [0.0, 0.0, 18.447028]], "positions": [[1.595761, 3.231498, 14.533209], [3.253524, 1.236072, 15.439747], [3.229547, 4.246029, 16.446156], [1.664673, 2.236497, 17.459469], [0.089123, 0.262707, 18.42249], [3.229547, 3.235501, 0.988775], [1.677974, 1.263132, 1.995184], [1.595761, 4.250032, 2.901722], [3.5426, 2.213315, 4.105708], [1.96705, 0.285889, 13.329222], [2.338338, 3.231498, 12.125236], [0.680576, 1.236072, 11.218698], [3.855652, 4.246029, 10.212289], [2.269427, 2.236497, 9.198976], [0.693877, 0.262707, 8.235955], [3.855652, 3.235501, 7.222642], [2.256126, 1.263132, 6.216233], [2.338338, 4.250032, 5.309695], [3.171311, 8.213825, 14.533209], [4.829074, 6.218399, 15.439747], [4.805097, 9.228356, 16.446156], [3.240223, 7.218823, 17.459469], [1.664673, 5.245033, 18.42249], [4.805097, 8.217828, 0.988775], [3.253524, 6.245458, 1.995184], [3.171311, 9.232358, 2.901722], [5.11815, 7.195641, 4.105708], [3.5426, 5.268216, 13.329222], [3.913888, 8.213825, 12.125236], [2.256126, 6.218399, 11.218698], [5.431202, 9.228356, 10.212289], [3.844977, 7.218823, 9.198976], [2.269427, 5.245033, 8.235955], [5.431202, 8.217828, 7.222642], [3.831676, 6.245458, 6.216233], [3.913888, 9.232358, 5.309695], [4.746861, 3.231498, 14.533209], [6.404624, 1.236072, 15.439747], [6.380647, 4.246029, 16.446156], [4.815773, 2.236497, 17.459469], [3.240223, 0.262707, 18.42249], [6.380647, 3.235501, 0.988775], [4.829074, 1.263132, 1.995184], [4.746861, 4.250032, 2.901722], [6.6937, 2.213315, 4.105708], [5.11815, 0.285889, 13.329222], [5.489438, 3.231498, 12.125236], [3.831676, 1.236072, 11.218698], [7.006752, 4.246029, 10.212289], [5.420527, 2.236497, 9.198976], [3.844977, 0.262707, 8.235955], [7.006752, 3.235501, 7.222642], [5.407226, 1.263132, 6.216233], [5.489438, 4.250032, 5.309695], [6.322411, 8.213825, 14.533209], [7.980174, 6.218399, 15.439747], [7.956197, 9.228356, 16.446156], [6.391323, 7.218823, 17.459469], [4.815773, 5.245033, 18.42249], [7.956197, 8.217828, 0.988775], [6.404624, 6.245458, 1.995184], [6.322411, 9.232358, 2.901722], [8.26925, 7.195641, 4.105708], [6.6937, 5.268216, 13.329222], [7.064988, 8.213825, 12.125236], [5.407226, 6.218399, 11.218698], [8.582302, 9.228356, 10.212289], [6.996077, 7.218823, 9.198976], [5.420527, 5.245033, 8.235955], [8.582302, 8.217828, 7.222642], [6.982776, 6.245458, 6.216233], [7.064988, 9.232358, 5.309695], [7.897961, 3.231498, 14.533209], [0.102424, 1.236072, 15.439747], [0.078447, 4.246029, 16.446156], [7.966873, 2.236497, 17.459469], [6.391323, 0.262707, 18.42249], [0.078447, 3.235501, 0.988775], [7.980174, 1.263132, 1.995184], [7.897961, 4.250032, 2.901722], [0.3915, 2.213315, 4.105708], [8.26925, 0.285889, 13.329222], [8.640538, 3.231498, 12.125236], [6.982776, 1.236072, 11.218698], [0.704552, 4.246029, 10.212289], [8.571627, 2.236497, 9.198976], [6.996077, 0.262707, 8.235955], [0.704552, 3.235501, 7.222642], [8.558326, 1.263132, 6.216233], [8.640538, 4.250032, 5.309695], [0.020211, 8.213825, 14.533209], [1.677974, 6.218399, 15.439747], [1.653997, 9.228356, 16.446156], [0.089123, 7.218823, 17.459469], [7.966873, 5.245033, 18.42249], [1.653997, 8.217828, 0.988775], [0.102424, 6.245458, 1.995184], [0.020211, 9.232358, 2.901722], [1.96705, 7.195641, 4.105708], [0.3915, 5.268216, 13.329222], [0.762788, 8.213825, 12.125236], [8.558326, 6.218399, 11.218698], [2.280102, 9.228356, 10.212289], [0.693877, 7.218823, 9.198976], [8.571627, 5.245033, 8.235955], [2.280102, 8.217828, 7.222642], [0.680576, 6.245458, 6.216233], [0.762788, 9.232358, 5.309695]]}, "relaxed_by_dft_angstrom": {"symbols": ["Mo", "Mo", "Mo", "Mo", "Mo", "Mo", "Mo", "Mo", "Mo", "Mo", "Mo", "Mo", "Mo", "Mo", "Mo", "Mo", "Mo", "Mo", "Mo", "Mo", "Mo", "Mo", "Mo", "Mo", "Mo", "Mo", "Mo", "Mo", "Mo", "Mo", "Mo", "Mo", "Mo", "Mo", "Mo", "Mo", "Mo", "Mo", "Mo", "Mo", "Mo", "Mo", "Mo", "Mo", "Mo", "Mo", "Mo", "Mo", "Mo", "Mo", "Mo", "Mo", "Mo", "Mo", "Mo", "Mo", "Mo", "Mo", "Mo", "Mo", "Mo", "Mo", "Mo", "Mo", "Mo", "Mo", "Mo", "Mo", "Mo", "Mo", "Mo", "Mo", "Mo", "Mo", "Mo", "Mo", "Mo", "Mo", "Mo", "Mo", "Mo", "Mo", "Mo", "Mo", "Mo", "Mo", "Mo", "Mo", "Mo", "Mo", "Mo", "Mo", "Mo", "Mo", "Mo", "Mo", "Mo", "Mo", "Mo", "Mo", "Mo", "Mo", "Mo", "Mo", "Mo", "Mo", "Mo", "Mo"], "cell": [[9.4533, 0.0, 0.0], [0.0, 9.964653, 0.0], [0.0, 0.0, 18.447028]], "positions": [[1.545399, 3.231397, 14.525687], [3.215386, 1.236383, 15.444027], [3.210681, 4.246553, 16.451432], [1.638104, 2.239576, 17.453276], [0.062554, 0.259628, 18.428683], [3.210681, 3.234977, 0.983498], [1.639836, 1.262821, 1.990903], [1.545399, 4.250133, 2.909244], [3.5426, 2.216938, 4.105708], [1.96705, 0.282266, 13.329222], [2.388701, 3.231397, 12.132758], [0.718713, 1.236383, 11.214417], [3.874518, 4.246553, 10.207012], [2.295996, 2.239576, 9.205169], [0.720446, 0.259628, 8.229762], [3.874518, 3.234977, 7.227918], [2.294263, 1.262821, 6.220513], [2.388701, 4.250133, 5.302173], [3.120949, 8.213724, 14.525687], [4.790936, 6.218709, 15.444027], [4.786231, 9.22888, 16.451432], [3.213654, 7.221902, 17.453276], [1.638104, 5.241955, 18.428683], [4.786231, 8.217304, 0.983498], [3.215386, 6.245147, 1.990903], [3.120949, 9.23246, 2.909244], [5.11815, 7.199264, 4.105708], [3.5426, 5.264593, 13.329222], [3.964251, 8.213724, 12.132758], [2.294263, 6.218709, 11.214417], [5.450068, 9.22888, 10.207012], [3.871546, 7.221902, 9.205169], [2.295996, 5.241955, 8.229762], [5.450068, 8.217304, 7.227918], [3.869813, 6.245147, 6.220513], [3.964251, 9.23246, 5.302173], [4.696499, 3.231397, 14.525687], [6.366486, 1.236383, 15.444027], [6.361781, 4.246553, 16.451432], [4.789204, 2.239576, 17.453276], [3.213654, 0.259628, 18.428683], [6.361781, 3.234977, 0.983498], [4.790936, 1.262821, 1.990903], [4.696499, 4.250133, 2.909244], [6.6937, 2.216938, 4.105708], [5.11815, 0.282266, 13.329222], [5.539801, 3.231397, 12.132758], [3.869813, 1.236383, 11.214417], [7.025618, 4.246553, 10.207012], [5.447096, 2.239576, 9.205169], [3.871546, 0.259628, 8.229762], [7.025618, 3.234977, 7.227918], [5.445363, 1.262821, 6.220513], [5.539801, 4.250133, 5.302173], [6.272049, 8.213724, 14.525687], [7.942036, 6.218709, 15.444027], [7.937331, 9.22888, 16.451432], [6.364754, 7.221902, 17.453276], [4.789204, 5.241955, 18.428683], [7.937331, 8.217304, 0.983498], [6.366486, 6.245147, 1.990903], [6.272049, 9.23246, 2.909244], [8.26925, 7.199264, 4.105708], [6.6937, 5.264593, 13.329222], [7.115351, 8.213724, 12.132758], [5.445363, 6.218709, 11.214417], [8.601168, 9.22888, 10.207012], [7.022646, 7.221902, 9.205169], [5.447096, 5.241955, 8.229762], [8.601168, 8.217304, 7.227918], [7.020913, 6.245147, 6.220513], [7.115351, 9.23246, 5.302173], [7.847599, 3.231397, 14.525687], [0.064286, 1.236383, 15.444027], [0.059581, 4.246553, 16.451432], [7.940304, 2.239576, 17.453276], [6.364754, 0.259628, 18.428683], [0.059581, 3.234977, 0.983498], [7.942036, 1.262821, 1.990903], [7.847599, 4.250133, 2.909244], [0.3915, 2.216938, 4.105708], [8.26925, 0.282266, 13.329222], [8.690901, 3.231397, 12.132758], [7.020913, 1.236383, 11.214417], [0.723418, 4.246553, 10.207012], [8.598196, 2.239576, 9.205169], [7.022646, 0.259628, 8.229762], [0.723418, 3.234977, 7.227918], [8.596463, 1.262821, 6.220513], [8.690901, 4.250133, 5.302173], [-0.030151, 8.213724, 14.525687], [1.639836, 6.218709, 15.444027], [1.635131, 9.22888, 16.451432], [0.062554, 7.221902, 17.453276], [7.940304, 5.241955, 18.428683], [1.635131, 8.217304, 0.983498], [0.064286, 6.245147, 1.990903], [-0.030151, 9.23246, 2.909244], [1.96705, 7.199264, 4.105708], [0.3915, 5.264593, 13.329222], [0.813151, 8.213724, 12.132758], [8.596463, 6.218709, 11.214417], [2.298968, 9.22888, 10.207012], [0.720446, 7.221902, 9.205169], [8.598196, 5.241955, 8.229762], [2.298968, 8.217304, 7.227918], [0.718713, 6.245147, 6.220513], [0.813151, 9.23246, 5.302173]]}}, {"cell": "Σ5(310) tilt boundary with one Ru", "site": "in place of one Mo, 0.1 Å from site 2, with like sites only 2.54 Å apart, 13 neighbours at 2.51–3.43 Å and the next at 4.04", "energy_from_the_grain_eV": -0.691, "k_mesh": [4, 3, 2], "energy_eV": -537401.8965377036, "stress_GPa": [[3.681, -0.031, 0.147], [-0.031, 2.3411, 0.0555], [0.147, 0.0555, 0.7425]], "total_site_moment_bohr_magnetons": 0.0, "start_made_by": "relaxation in the learned potential PET-OMat", "start_angstrom": {"symbols": ["Mo", "Mo", "Mo", "Mo", "Mo", "Mo", "Mo", "Mo", "Mo", "Mo", "Mo", "Mo", "Mo", "Mo", "Mo", "Mo", "Mo", "Mo", "Mo", "Mo", "Mo", "Mo", "Mo", "Mo", "Mo", "Mo", "Mo", "Mo", "Mo", "Mo", "Mo", "Mo", "Mo", "Mo", "Mo", "Mo", "Mo", "Mo", "Mo", "Mo", "Mo", "Mo", "Mo", "Mo", "Mo", "Mo", "Mo", "Mo", "Mo", "Mo", "Mo", "Mo", "Mo", "Mo", "Mo", "Mo", "Mo", "Mo", "Mo", "Mo", "Mo", "Ru", "Mo", "Mo", "Mo", "Mo", "Mo", "Mo", "Mo", "Mo", "Mo", "Mo", "Mo", "Mo", "Mo", "Mo", "Mo", "Mo", "Mo", "Mo", "Mo", "Mo", "Mo", "Mo", "Mo", "Mo", "Mo", "Mo", "Mo", "Mo", "Mo", "Mo", "Mo", "Mo", "Mo", "Mo", "Mo", "Mo", "Mo", "Mo", "Mo", "Mo", "Mo", "Mo", "Mo", "Mo", "Mo", "Mo"], "cell": [[9.4533, 0.0, 0.0], [0.0, 9.964653, 0.0], [0.0, 0.0, 18.447028]], "positions": [[1.551203, 3.23461, 14.534408], [3.222011, 1.238603, 15.45478], [3.218496, 4.248991, 16.458846], [1.649731, 2.242067, 17.465895], [0.07438, 0.265643, 18.439854], [3.214963, 3.246562, 0.990425], [1.665678, 1.262497, 2.007391], [1.550763, 4.259002, 2.91527], [3.547412, 2.213905, 4.103518], [1.968293, 0.285559, 13.337523], [2.384813, 3.233455, 12.138826], [0.71371, 1.238606, 11.219058], [3.869765, 4.248261, 10.212363], [2.287918, 2.240132, 9.210842], [0.709474, 0.258581, 8.232526], [3.865691, 3.237729, 7.233117], [2.280782, 1.263244, 6.226556], [2.381686, 4.249461, 5.309235], [3.125811, 8.218533, 14.531069], [4.795384, 6.222264, 15.453568], [4.795615, 9.232391, 16.465476], [3.216869, 7.221436, 17.45247], [1.64738, 5.245908, 18.43679], [4.789421, 8.213179, 0.984245], [3.226053, 6.253077, 1.998995], [3.160306, 9.228507, 2.908501], [5.118623, 7.198475, 4.121682], [3.545125, 5.265008, 13.3358], [3.961631, 8.216593, 12.138122], [2.290472, 6.221606, 11.221429], [5.444844, 9.230291, 10.21158], [3.864477, 7.223231, 9.20798], [2.28822, 5.243063, 8.236676], [5.444018, 8.223552, 7.227466], [3.864708, 6.248217, 6.218444], [3.937466, 9.236528, 5.318893], [4.703382, 3.233746, 14.537032], [6.371472, 1.23874, 15.458293], [6.36868, 4.250127, 16.46334], [4.799762, 2.239467, 17.474551], [3.230491, 0.264071, 18.444706], [6.367824, 3.239124, 0.99743], [4.830669, 1.246639, 2.028627], [4.703322, 4.259118, 2.914303], [6.693214, 2.199718, 4.096494], [5.120302, 0.285908, 13.338455], [5.536968, 3.234168, 12.140108], [3.865275, 1.239072, 11.221628], [7.020851, 4.248192, 10.211942], [5.43975, 2.241253, 9.21247], [3.862116, 0.261701, 8.238916], [7.018212, 3.233464, 7.232879], [5.432675, 1.262842, 6.235723], [5.534168, 4.246259, 5.306354], [6.276608, 8.219577, 14.534123], [7.94482, 6.222793, 15.453014], [7.946441, 9.233851, 16.463449], [6.373274, 7.22885, 17.465358], [4.799026, 5.246137, 18.439578], [7.953429, 8.227447, 0.98916], [6.375323, 6.273549, 2.008547], [6.329933, 9.236636, 2.866649], [8.278875, 7.177632, 4.125399], [6.694906, 5.267242, 13.336398], [7.112217, 8.216495, 12.138186], [5.441958, 6.221464, 11.21959], [8.594903, 9.228817, 10.208845], [7.015962, 7.223883, 9.20609], [5.44082, 5.245146, 8.233288], [8.583409, 8.219761, 7.219625], [7.009995, 6.247559, 6.218842], [7.067259, 9.24531, 5.253536], [7.851604, 3.23544, 14.533469], [0.068834, 1.239495, 15.452727], [0.066199, 4.249724, 16.457938], [7.95042, 2.245196, 17.464893], [6.378611, 0.261844, 18.445564], [0.072613, 3.249316, 0.989539], [7.977506, 1.288702, 1.995758], [7.849085, 4.259156, 2.917243], [0.38976, 2.216986, 4.106575], [8.269405, 0.28643, 13.337318], [8.686915, 3.233138, 12.138459], [7.016236, 1.238173, 11.216784], [0.718312, 4.248012, 10.211187], [8.5908, 2.238515, 9.206805], [7.014871, 0.255777, 8.224246], [0.714965, 3.233172, 7.23169], [8.574029, 1.246782, 6.214324], [8.680905, 4.243213, 5.30839], [-0.02735, 8.21947, 14.528536], [1.643033, 6.22288, 15.452714], [1.644689, 9.234459, 16.461883], [0.077218, 7.223721, 17.449079], [7.947154, 5.251311, 18.440317], [1.644555, 8.225397, 0.994644], [0.071155, 6.257432, 1.99337], [-0.028155, 9.235514, 2.911398], [1.965453, 7.203039, 4.108202], [0.392773, 5.265832, 13.33519], [0.809292, 8.216282, 12.136808], [8.59221, 6.221259, 11.218792], [2.29275, 9.230043, 10.212231], [0.711116, 7.222653, 9.207954], [8.59092, 5.243631, 8.232722], [2.286336, 8.217125, 7.233991], [0.711797, 6.243015, 6.223748], [0.796264, 9.232157, 5.305079]]}, "relaxed_by_dft_angstrom": {"symbols": ["Mo", "Mo", "Mo", "Mo", "Mo", "Mo", "Mo", "Mo", "Mo", "Mo", "Mo", "Mo", "Mo", "Mo", "Mo", "Mo", "Mo", "Mo", "Mo", "Mo", "Mo", "Mo", "Mo", "Mo", "Mo", "Mo", "Mo", "Mo", "Mo", "Mo", "Mo", "Mo", "Mo", "Mo", "Mo", "Mo", "Mo", "Mo", "Mo", "Mo", "Mo", "Mo", "Mo", "Mo", "Mo", "Mo", "Mo", "Mo", "Mo", "Mo", "Mo", "Mo", "Mo", "Mo", "Mo", "Mo", "Mo", "Mo", "Mo", "Mo", "Mo", "Ru", "Mo", "Mo", "Mo", "Mo", "Mo", "Mo", "Mo", "Mo", "Mo", "Mo", "Mo", "Mo", "Mo", "Mo", "Mo", "Mo", "Mo", "Mo", "Mo", "Mo", "Mo", "Mo", "Mo", "Mo", "Mo", "Mo", "Mo", "Mo", "Mo", "Mo", "Mo", "Mo", "Mo", "Mo", "Mo", "Mo", "Mo", "Mo", "Mo", "Mo", "Mo", "Mo", "Mo", "Mo", "Mo", "Mo"], "cell": [[9.4533, 0.0, 0.0], [0.0, 9.964653, 0.0], [0.0, 0.0, 18.447028]], "positions": [[1.550252, 3.239252, 14.536317], [3.223203, 1.241998, 15.455997], [3.21516, 4.2511, 16.457035], [1.646676, 2.245443, 17.466432], [0.071671, 0.270268, 18.441605], [3.211035, 3.248829, 0.992923], [1.67029, 1.260802, 2.007743], [1.550478, 4.259937, 2.919121], [3.543088, 2.212086, 4.102956], [1.965964, 0.289695, 13.33919], [2.388238, 3.232304, 12.140712], [0.713495, 1.23793, 11.215667], [3.872319, 4.247979, 10.212021], [2.291445, 2.239594, 9.210787], [0.712612, 0.258711, 8.227876], [3.869158, 3.237574, 7.232411], [2.279377, 1.263544, 6.224155], [2.378807, 4.246705, 5.309315], [3.123511, 8.220862, 14.529329], [4.793996, 6.223509, 15.453817], [4.792612, 9.234296, 16.461222], [3.214457, 7.223765, 17.453522], [1.644896, 5.248542, 18.439369], [4.786129, 8.21441, 0.981951], [3.226809, 6.256761, 1.992606], [3.159852, 9.225866, 2.910072], [5.121723, 7.192349, 4.12597], [3.542328, 5.267333, 13.336903], [3.963325, 8.218256, 12.139724], [2.288894, 6.221033, 11.222443], [5.447607, 9.229635, 10.212774], [3.868514, 7.223808, 9.205867], [2.290196, 5.245355, 8.237912], [5.450651, 8.221869, 7.226342], [3.863728, 6.246667, 6.215616], [3.94783, 9.240424, 5.311736], [4.702064, 3.235321, 14.535448], [6.373384, 1.241258, 15.462115], [6.365463, 4.254186, 16.459809], [4.795612, 2.239764, 17.474658], [3.229285, 0.265141, 18.447249], [6.361227, 3.244764, 0.999514], [4.842123, 1.239693, 2.032131], [4.700585, 4.261843, 2.918536], [6.682236, 2.181557, 4.089378], [5.119136, 0.288187, 13.336842], [5.541202, 3.23466, 12.142247], [3.864268, 1.237133, 11.217954], [7.023935, 4.248175, 10.212765], [5.443973, 2.240454, 9.215265], [3.864286, 0.26191, 8.235117], [7.019808, 3.23373, 7.234137], [5.428919, 1.265564, 6.24044], [5.534019, 4.237945, 5.306384], [6.272919, 8.221122, 14.5314], [7.944366, 6.224188, 15.454352], [7.94426, 9.235657, 16.460801], [6.3677, 7.233785, 17.465669], [4.795806, 5.245903, 18.438755], [7.949239, 8.226763, 0.992495], [6.373288, 6.272342, 2.004259], [6.343884, 9.218344, 2.858441], [8.283689, 7.160285, 4.139698], [6.694948, 5.269761, 13.331312], [7.113925, 8.218142, 12.140084], [5.440351, 6.220316, 11.217862], [8.598267, 9.227481, 10.209676], [7.018898, 7.223331, 9.206778], [5.443359, 5.244654, 8.233478], [8.591424, 8.222232, 7.218519], [7.006899, 6.24333, 6.22297], [7.06966, 9.237233, 5.257782], [7.849181, 3.237751, 14.531792], [0.07191, 1.243454, 15.453483], [0.063403, 4.250589, 16.455727], [7.946816, 2.247868, 17.462242], [6.376223, 0.268807, 18.448009], [0.067372, 3.249919, 0.993821], [7.977881, 1.288593, 1.990018], [7.84918, 4.256021, 2.921944], [0.384664, 2.216231, 4.105227], [8.267349, 0.291728, 13.338362], [8.691217, 3.233363, 12.141279], [7.016109, 1.237858, 11.214705], [0.721803, 4.248116, 10.213838], [8.594531, 2.237378, 9.206975], [7.019241, 0.258011, 8.225305], [0.719497, 3.233506, 7.234536], [8.570937, 1.248447, 6.210768], [8.676721, 4.234544, 5.30905], [-0.033029, 8.223271, 14.526244], [1.643103, 6.224518, 15.45571], [1.641451, 9.235437, 16.458349], [0.072166, 7.227539, 17.45185], [7.944703, 5.254374, 18.44197], [1.639759, 8.228257, 0.996757], [0.069684, 6.25836, 1.989615], [-0.040428, 9.23289, 2.918984], [1.967756, 7.193772, 4.107817], [0.39277, 5.269241, 13.333681], [0.810625, 8.21814, 12.136879], [8.5919, 6.220874, 11.217464], [2.294597, 9.22916, 10.212562], [0.715397, 7.222107, 9.207061], [8.593343, 5.242425, 8.233468], [2.291786, 8.217245, 7.23174], [0.710978, 6.241471, 6.222427], [0.808439, 9.23291, 5.298698]]}}, {"cell": "Σ5(310) tilt boundary with one Ru", "site": "in place of one Mo, 0.2 Å from site 1, 14 neighbours at 2.58–3.35 Å and the next at 4.07", "energy_from_the_grain_eV": -0.5, "k_mesh": [4, 3, 2], "energy_eV": -537401.706061644, "stress_GPa": [[3.6919, -0.0, 0.0441], [-0.0, 2.3196, -0.0], [0.0441, -0.0, 0.7497]], "total_site_moment_bohr_magnetons": 0.0, "start_made_by": "relaxation in the learned potential PET-OMat", "start_angstrom": {"symbols": ["Mo", "Mo", "Mo", "Mo", "Mo", "Mo", "Mo", "Mo", "Mo", "Mo", "Mo", "Mo", "Mo", "Mo", "Mo", "Mo", "Mo", "Mo", "Mo", "Mo", "Mo", "Mo", "Mo", "Mo", "Mo", "Mo", "Mo", "Mo", "Mo", "Mo", "Mo", "Mo", "Mo", "Mo", "Mo", "Mo", "Mo", "Mo", "Mo", "Mo", "Mo", "Mo", "Mo", "Mo", "Ru", "Mo", "Mo", "Mo", "Mo", "Mo", "Mo", "Mo", "Mo", "Mo", "Mo", "Mo", "Mo", "Mo", "Mo", "Mo", "Mo", "Mo", "Mo", "Mo", "Mo", "Mo", "Mo", "Mo", "Mo", "Mo", "Mo", "Mo", "Mo", "Mo", "Mo", "Mo", "Mo", "Mo", "Mo", "Mo", "Mo", "Mo", "Mo", "Mo", "Mo", "Mo", "Mo", "Mo", "Mo", "Mo", "Mo", "Mo", "Mo", "Mo", "Mo", "Mo", "Mo", "Mo", "Mo", "Mo", "Mo", "Mo", "Mo", "Mo", "Mo", "Mo", "Mo", "Mo"], "cell": [[9.4533, 0.0, 0.0], [0.0, 9.964653, 0.0], [0.0, 0.0, 18.447028]], "positions": [[1.547445, 3.233892, 14.532355], [3.217511, 1.238521, 15.4499], [3.213182, 4.247911, 16.459242], [1.639483, 2.241712, 17.462296], [0.070639, 0.259876, 18.431571], [3.211185, 3.235321, 0.992647], [1.64158, 1.267835, 2.000751], [1.550124, 4.250105, 2.91552], [3.56335, 2.227201, 4.122573], [1.968191, 0.283387, 13.334998], [2.388938, 3.233892, 12.13764], [0.718871, 1.238521, 11.220094], [3.875123, 4.247524, 10.2087], [2.296901, 2.241712, 9.207699], [0.720051, 0.259693, 8.237129], [3.882418, 3.236574, 7.224421], [2.294802, 1.267835, 6.222216], [2.38626, 4.250105, 5.307447], [3.123352, 8.215275, 14.530899], [4.793018, 6.220373, 15.451847], [4.788948, 9.23097, 16.459675], [3.216018, 7.223497, 17.459411], [1.639474, 5.243377, 18.438549], [4.789691, 8.222389, 0.99379], [3.218802, 6.250282, 1.998173], [3.124677, 9.240858, 2.915382], [5.120889, 7.204907, 4.111622], [3.544157, 5.266086, 13.334892], [3.964735, 8.215122, 12.137937], [2.294937, 6.220347, 11.217716], [5.449873, 9.231343, 10.20992], [3.87126, 7.222285, 9.208112], [2.29691, 5.243377, 8.231446], [5.450646, 8.224087, 7.229488], [3.868013, 6.24771, 6.220293], [3.968343, 9.241893, 5.312495], [4.699234, 3.233651, 14.532026], [6.368165, 1.238694, 15.452941], [6.364233, 4.247796, 16.461768], [4.791991, 2.240858, 17.464287], [3.216333, 0.259693, 18.432866], [6.362315, 3.240497, 0.994722], [4.788536, 1.269642, 2.002942], [4.693921, 4.258662, 2.916699], [6.694841, 2.160514, 4.111484], [5.119735, 0.283479, 13.335398], [5.540212, 3.233867, 12.136354], [3.870753, 1.238698, 11.220222], [7.025449, 4.247796, 10.208226], [5.44673, 2.240671, 9.203152], [3.865745, 0.259876, 8.238424], [7.027366, 3.240497, 7.228245], [5.453581, 1.268476, 6.210949], [5.556323, 4.252449, 5.297927], [6.274861, 8.215584, 14.532216], [7.943264, 6.219912, 15.454103], [7.939809, 9.231343, 16.460074], [6.367409, 7.22414, 17.463031], [4.792314, 5.243867, 18.437707], [7.939036, 8.224087, 0.993478], [6.37481, 6.247007, 2.004154], [6.271486, 9.244471, 2.915453], [8.268794, 7.204907, 4.111345], [6.694841, 5.266212, 13.334998], [7.114823, 8.215584, 12.137779], [5.446418, 6.219912, 11.215891], [8.600734, 9.23097, 10.210319], [7.022274, 7.22414, 9.206964], [5.447384, 5.24274, 8.225509], [8.59999, 8.222389, 7.229176], [7.014873, 6.247007, 6.218812], [7.118198, 9.244471, 5.307514], [7.849472, 3.233867, 14.533641], [0.06563, 1.238698, 15.449772], [0.061258, 4.247524, 16.461295], [7.942954, 2.240671, 17.466843], [6.371526, 0.263911, 18.441286], [0.053963, 3.236574, 0.998545], [7.936101, 1.268476, 2.012017], [7.833361, 4.252449, 2.92504], [0.373033, 2.227201, 4.100394], [8.269948, 0.283479, 13.334597], [8.690449, 3.233651, 12.137969], [7.021517, 1.238694, 11.217053], [0.723199, 4.247911, 10.210753], [8.597692, 2.240858, 9.205708], [7.018158, 0.263911, 8.228709], [0.725196, 3.235321, 7.230319], [8.601147, 1.269642, 6.220024], [8.695763, 4.258662, 5.306268], [-0.028351, 8.215122, 14.532058], [1.641446, 6.220347, 15.452278], [1.637072, 9.231219, 16.459243], [0.065124, 7.222285, 17.461883], [7.942299, 5.24274, 18.444486], [1.637966, 8.219369, 0.990607], [0.068369, 6.24771, 2.002673], [-0.031959, 9.241893, 2.910472], [1.968191, 7.205454, 4.111484], [0.392226, 5.266086, 13.335103], [0.813031, 8.215275, 12.139096], [8.596665, 6.220373, 11.218147], [2.299309, 9.231219, 10.210751], [0.720365, 7.223497, 9.210584], [8.59737, 5.243867, 8.232288], [2.298416, 8.219369, 7.232359], [0.71758, 6.250282, 6.224793], [0.811707, 9.240858, 5.307585]]}, "relaxed_by_dft_angstrom": {"symbols": ["Mo", "Mo", "Mo", "Mo", "Mo", "Mo", "Mo", "Mo", "Mo", "Mo", "Mo", "Mo", "Mo", "Mo", "Mo", "Mo", "Mo", "Mo", "Mo", "Mo", "Mo", "Mo", "Mo", "Mo", "Mo", "Mo", "Mo", "Mo", "Mo", "Mo", "Mo", "Mo", "Mo", "Mo", "Mo", "Mo", "Mo", "Mo", "Mo", "Mo", "Mo", "Mo", "Mo", "Mo", "Ru", "Mo", "Mo", "Mo", "Mo", "Mo", "Mo", "Mo", "Mo", "Mo", "Mo", "Mo", "Mo", "Mo", "Mo", "Mo", "Mo", "Mo", "Mo", "Mo", "Mo", "Mo", "Mo", "Mo", "Mo", "Mo", "Mo", "Mo", "Mo", "Mo", "Mo", "Mo", "Mo", "Mo", "Mo", "Mo", "Mo", "Mo", "Mo", "Mo", "Mo", "Mo", "Mo", "Mo", "Mo", "Mo", "Mo", "Mo", "Mo", "Mo", "Mo", "Mo", "Mo", "Mo", "Mo", "Mo", "Mo", "Mo", "Mo", "Mo", "Mo", "Mo", "Mo", "Mo"], "cell": [[9.4533, 0.0, 0.0], [0.0, 9.964653, 0.0], [0.0, 0.0, 18.447028]], "positions": [[1.54442, 3.235875, 14.532305], [3.21778, 1.238967, 15.450264], [3.209842, 4.248779, 16.458978], [1.636669, 2.243273, 17.464484], [0.070443, 0.25864, 18.429191], [3.207143, 3.234648, 0.993698], [1.648584, 1.267619, 2.003899], [1.543368, 4.246908, 2.919209], [3.572449, 2.222887, 4.131932], [1.968191, 0.28406, 13.334997], [2.391962, 3.235875, 12.13769], [0.718603, 1.238967, 11.219731], [3.877826, 4.248836, 10.210881], [2.299714, 2.243273, 9.20551], [0.720532, 0.261263, 8.235703], [3.885344, 3.235898, 7.225248], [2.287798, 1.267619, 6.219068], [2.393015, 4.246908, 5.303757], [3.121938, 8.216818, 14.532183], [4.793625, 6.221972, 15.453343], [4.786573, 9.231819, 16.459347], [3.213848, 7.225319, 17.461493], [1.638051, 5.246198, 18.439785], [4.788107, 8.22526, 0.996456], [3.220899, 6.248817, 1.997305], [3.129826, 9.235637, 2.91695], [5.120442, 7.206124, 4.120155], [3.544846, 5.266975, 13.334892], [3.967891, 8.217055, 12.140564], [2.294763, 6.222142, 11.215559], [5.451901, 9.232846, 10.213294], [3.873188, 7.222577, 9.207187], [2.298332, 5.246198, 8.230209], [5.450991, 8.22469, 7.230637], [3.868703, 6.246128, 6.221188], [3.968906, 9.242613, 5.31044], [4.694937, 3.23834, 14.532248], [6.369015, 1.240665, 15.452125], [6.362059, 4.250223, 16.46358], [4.787819, 2.242932, 17.462663], [3.215851, 0.261263, 18.434292], [6.358137, 3.243003, 0.997387], [4.797818, 1.279042, 1.99926], [4.689874, 4.262554, 2.921714], [6.694841, 2.057217, 4.111483], [5.120048, 0.288518, 13.335666], [5.544658, 3.238347, 12.141262], [3.869671, 1.239814, 11.218395], [7.027624, 4.250223, 10.206415], [5.449163, 2.244858, 9.210229], [3.86594, 0.25864, 8.240804], [7.031546, 3.243003, 7.22558], [5.44555, 1.274528, 6.23446], [5.574539, 4.228127, 5.276052], [6.272134, 8.217844, 14.530322], [7.943564, 6.221701, 15.459749], [7.937782, 9.232846, 16.456701], [6.365067, 7.226584, 17.464634], [4.789982, 5.247226, 18.43922], [7.938692, 8.22469, 0.992329], [6.379597, 6.243571, 2.010575], [6.28017, 9.249182, 2.918965], [8.269241, 7.206124, 4.102812], [6.694841, 5.272652, 13.334997], [7.117549, 8.217844, 12.139672], [5.446119, 6.221701, 11.210246], [8.60311, 9.231819, 10.210648], [7.024616, 7.226584, 9.205361], [5.448754, 5.24381, 8.216689], [8.601576, 8.22526, 7.226511], [7.010085, 6.243571, 6.212391], [7.109512, 9.249182, 5.304002], [7.845024, 3.238347, 14.528733], [0.066711, 1.239814, 15.4516], [0.058557, 4.248836, 16.459113], [7.94052, 2.244858, 17.459766], [6.372465, 0.267444, 18.440393], [0.051039, 3.235898, 0.997719], [7.944133, 1.274528, 1.988507], [7.815144, 4.228127, 2.946915], [0.363933, 2.222887, 4.091035], [8.269635, 0.288518, 13.334329], [8.694746, 3.23834, 12.137746], [7.020668, 1.240665, 11.21787], [0.726541, 4.248779, 10.211017], [8.601864, 2.242932, 9.207331], [7.017218, 0.267444, 8.229602], [0.72924, 3.234648, 7.229268], [8.591865, 1.279042, 6.223707], [8.699808, 4.262554, 5.301253], [-0.031508, 8.217055, 14.529431], [1.641619, 6.222142, 15.454436], [1.635072, 9.231338, 16.458854], [0.063195, 7.222577, 17.462807], [7.940929, 5.24381, 18.453305], [1.635908, 8.221406, 0.992333], [0.06768, 6.246128, 2.001779], [-0.032523, 9.242613, 2.912527], [1.968191, 7.19961, 4.111483], [0.391537, 5.266975, 13.335102], [0.814444, 8.216818, 12.137811], [8.596057, 6.221972, 11.216652], [2.301311, 9.231338, 10.211141], [0.722535, 7.225319, 9.208502], [8.599701, 5.247226, 8.230775], [2.300475, 8.221406, 7.230634], [0.715484, 6.248817, 6.225662], [0.806557, 9.235637, 5.306017]]}}, {"cell": "Σ5(310) tilt boundary with one Ru", "site": "in place of one Mo, 0.1 Å from site 3, 13 neighbours at 2.65–3.16 Å and the next at 4.10", "energy_from_the_grain_eV": -0.456, "k_mesh": [4, 3, 2], "energy_eV": -537401.6623038083, "stress_GPa": [[3.7713, -0.0695, -0.0415], [-0.0695, 2.3204, 0.2435], [-0.0415, 0.2435, 0.582]], "total_site_moment_bohr_magnetons": 0.0, "start_made_by": "relaxation in the learned potential PET-OMat", "start_angstrom": {"symbols": ["Mo", "Mo", "Mo", "Mo", "Mo", "Mo", "Mo", "Mo", "Mo", "Mo", "Mo", "Mo", "Mo", "Mo", "Mo", "Mo", "Mo", "Mo", "Mo", "Mo", "Mo", "Mo", "Mo", "Mo", "Mo", "Mo", "Mo", "Mo", "Mo", "Mo", "Mo", "Mo", "Mo", "Mo", "Mo", "Mo", "Mo", "Mo", "Mo", "Mo", "Mo", "Mo", "Ru", "Mo", "Mo", "Mo", "Mo", "Mo", "Mo", "Mo", "Mo", "Mo", "Mo", "Mo", "Mo", "Mo", "Mo", "Mo", "Mo", "Mo", "Mo", "Mo", "Mo", "Mo", "Mo", "Mo", "Mo", "Mo", "Mo", "Mo", "Mo", "Mo", "Mo", "Mo", "Mo", "Mo", "Mo", "Mo", "Mo", "Mo", "Mo", "Mo", "Mo", "Mo", "Mo", "Mo", "Mo", "Mo", "Mo", "Mo", "Mo", "Mo", "Mo", "Mo", "Mo", "Mo", "Mo", "Mo", "Mo", "Mo", "Mo", "Mo", "Mo", "Mo", "Mo", "Mo", "Mo", "Mo"], "cell": [[9.4533, 0.0, 0.0], [0.0, 9.964653, 0.0], [0.0, 0.0, 18.447028]], "positions": [[1.548999, 3.239452, 14.531959], [3.214759, 1.246166, 15.45639], [3.21312, 4.261644, 16.457506], [1.640702, 2.252084, 17.458799], [0.068923, 0.272343, 18.440618], [3.191314, 3.277541, 0.972611], [1.659028, 1.279996, 1.988038], [1.549442, 4.252131, 2.90763], [3.571639, 2.156712, 4.120326], [1.970339, 0.285647, 13.334751], [2.391095, 3.229962, 12.139155], [0.719687, 1.234045, 11.219428], [3.877725, 4.239781, 10.211111], [2.298293, 2.231991, 9.208439], [0.721742, 0.252282, 8.236296], [3.878936, 3.224038, 7.227209], [2.297226, 1.251672, 6.220923], [2.405802, 4.227346, 5.292995], [3.126232, 8.224189, 14.536057], [4.790611, 6.229375, 15.452979], [4.787122, 9.244009, 16.463069], [3.215189, 7.239361, 17.468079], [1.635635, 5.265451, 18.433384], [4.778655, 8.252194, 0.999254], [3.226396, 6.259179, 2.008364], [3.097894, 9.249887, 2.939132], [5.122873, 7.201761, 4.108473], [3.545214, 5.267256, 13.335865], [3.967418, 8.211494, 12.141347], [2.295866, 6.214823, 11.218593], [5.452667, 9.223451, 10.214852], [3.874032, 7.213597, 9.213403], [2.300488, 5.230729, 8.231859], [5.453214, 8.206331, 7.238424], [3.875242, 6.230579, 6.229152], [3.949838, 9.205081, 5.324969], [4.699862, 3.23962, 14.5362], [6.364302, 1.246849, 15.452028], [6.362989, 4.259451, 16.459357], [4.791289, 2.250955, 17.470606], [3.211542, 0.27173, 18.434202], [6.370207, 3.259453, 0.978137], [4.787131, 1.311601, 1.938168], [4.698163, 4.216945, 2.898544], [6.706265, 2.218852, 4.137044], [5.120253, 0.286435, 13.336831], [5.541575, 3.23, 12.140126], [3.870797, 1.233767, 11.219582], [7.02846, 4.240613, 10.211859], [5.449959, 2.232213, 9.207667], [3.87418, 0.25141, 8.237035], [7.029725, 3.228141, 7.229602], [5.44365, 1.2491, 6.217684], [5.54352, 4.243711, 5.296664], [6.274978, 8.223257, 14.535221], [7.941793, 6.229199, 15.448835], [7.941201, 9.237233, 16.456534], [6.364111, 7.235508, 17.466035], [4.790995, 5.259686, 18.43987], [7.92726, 8.237769, 1.002893], [6.366806, 6.264188, 2.005636], [6.222807, 9.276819, 2.931054], [8.269878, 7.197599, 4.109819], [6.695123, 5.267995, 13.336093], [7.118182, 8.212207, 12.141217], [5.446774, 6.215433, 11.218516], [8.603423, 9.224232, 10.212485], [7.025709, 7.214609, 9.211747], [5.451438, 5.231467, 8.233516], [8.601305, 8.208263, 7.233077], [7.026232, 6.236225, 6.225521], [7.106723, 9.219215, 5.297928], [7.848953, 3.240382, 14.532134], [0.063342, 1.246354, 15.452208], [0.061173, 4.259834, 16.458808], [7.93974, 2.252418, 17.459811], [6.386183, 0.26031, 18.414762], [0.055721, 3.246112, 0.989386], [7.92246, 1.277149, 1.987517], [7.843345, 4.251432, 2.908195], [0.399953, 2.212654, 4.106603], [8.271791, 0.286108, 13.334634], [8.692678, 3.229676, 12.138383], [7.021709, 1.233942, 11.218568], [0.726159, 4.240124, 10.210832], [8.600695, 2.233086, 9.207674], [7.025064, 0.252547, 8.233046], [0.728219, 3.226024, 7.22723], [8.59689, 1.252997, 6.219864], [8.698927, 4.24636, 5.303096], [-0.024967, 8.22297, 14.535618], [1.64033, 6.22893, 15.447417], [1.632122, 9.237226, 16.455036], [0.062278, 7.234956, 17.464434], [7.944093, 5.264124, 18.433473], [1.631931, 8.236964, 0.999055], [0.067676, 6.258863, 1.99953], [-0.045374, 9.253518, 2.919663], [1.967637, 7.195608, 4.113242], [0.39335, 5.266969, 13.335749], [0.816516, 8.211811, 12.140853], [8.597717, 6.215885, 11.218375], [2.301161, 9.2234, 10.213991], [0.722451, 7.214144, 9.211919], [8.602495, 5.233235, 8.233111], [2.296628, 8.204236, 7.23915], [0.725701, 6.232664, 6.227265], [0.807071, 9.220467, 5.312723]]}, "relaxed_by_dft_angstrom": {"symbols": ["Mo", "Mo", "Mo", "Mo", "Mo", "Mo", "Mo", "Mo", "Mo", "Mo", "Mo", "Mo", "Mo", "Mo", "Mo", "Mo", "Mo", "Mo", "Mo", "Mo", "Mo", "Mo", "Mo", "Mo", "Mo", "Mo", "Mo", "Mo", "Mo", "Mo", "Mo", "Mo", "Mo", "Mo", "Mo", "Mo", "Mo", "Mo", "Mo", "Mo", "Mo", "Mo", "Ru", "Mo", "Mo", "Mo", "Mo", "Mo", "Mo", "Mo", "Mo", "Mo", "Mo", "Mo", "Mo", "Mo", "Mo", "Mo", "Mo", "Mo", "Mo", "Mo", "Mo", "Mo", "Mo", "Mo", "Mo", "Mo", "Mo", "Mo", "Mo", "Mo", "Mo", "Mo", "Mo", "Mo", "Mo", "Mo", "Mo", "Mo", "Mo", "Mo", "Mo", "Mo", "Mo", "Mo", "Mo", "Mo", "Mo", "Mo", "Mo", "Mo", "Mo", "Mo", "Mo", "Mo", "Mo", "Mo", "Mo", "Mo", "Mo", "Mo", "Mo", "Mo", "Mo", "Mo", "Mo", "Mo"], "cell": [[9.4533, 0.0, 0.0], [0.0, 9.964653, 0.0], [0.0, 0.0, 18.447028]], "positions": [[1.545026, 3.243394, 14.528909], [3.212939, 1.249437, 15.458193], [3.208899, 4.264872, 16.455984], [1.638008, 2.258691, 17.457789], [0.069676, 0.275567, 18.438814], [3.187426, 3.28236, 0.975656], [1.665153, 1.285859, 1.98574], [1.550531, 4.249697, 2.911233], [3.594225, 2.118361, 4.130316], [1.969278, 0.28925, 13.332586], [2.393786, 3.230894, 12.140638], [0.71808, 1.233074, 11.218769], [3.880432, 4.238644, 10.210819], [2.300724, 2.229815, 9.208776], [0.723685, 0.249179, 8.238522], [3.883216, 3.221965, 7.225339], [2.295433, 1.247009, 6.224249], [2.410032, 4.209421, 5.283805], [3.125959, 8.227631, 14.53609], [4.792639, 6.233232, 15.452254], [4.783409, 9.247765, 16.463646], [3.208954, 7.242816, 17.468042], [1.632948, 5.268508, 18.435678], [4.776893, 8.260995, 1.001947], [3.227886, 6.259792, 2.007438], [3.098414, 9.251184, 2.946123], [5.120373, 7.205221, 4.099566], [3.541763, 5.27168, 13.336156], [3.969835, 8.211056, 12.14389], [2.294247, 6.212098, 11.216031], [5.454679, 9.222038, 10.217029], [3.876026, 7.211254, 9.214209], [2.30276, 5.229083, 8.226181], [5.454351, 8.202699, 7.240061], [3.8718, 6.226852, 6.227049], [3.950773, 9.199855, 5.327913], [4.696349, 3.241831, 14.535984], [6.362939, 1.250329, 15.452749], [6.359197, 4.260807, 16.457723], [4.789382, 2.257696, 17.464976], [3.212003, 0.278039, 18.440858], [6.366862, 3.261186, 0.984058], [4.803827, 1.329132, 1.903274], [4.69315, 4.202643, 2.898504], [6.710161, 2.205916, 4.131103], [5.118801, 0.287195, 13.335053], [5.543296, 3.232262, 12.141485], [3.869362, 1.232422, 11.219131], [7.030534, 4.23853, 10.212852], [5.452778, 2.231933, 9.209896], [3.876426, 0.248365, 8.238033], [7.032894, 3.227873, 7.230356], [5.443779, 1.244586, 6.226049], [5.54249, 4.240628, 5.296017], [6.275983, 8.227249, 14.534785], [7.943279, 6.233159, 15.448877], [7.936724, 9.241957, 16.456657], [6.358114, 7.237415, 17.465458], [4.787358, 5.268239, 18.442122], [7.923596, 8.242814, 1.005301], [6.369098, 6.264894, 2.005248], [6.21146, 9.280037, 2.949021], [8.271727, 7.195778, 4.112371], [6.691471, 5.271563, 13.3352], [7.120295, 8.211365, 12.143274], [5.4456, 6.213142, 11.215477], [8.605554, 9.222615, 10.213854], [7.028115, 7.213104, 9.212015], [5.45338, 5.229818, 8.23115], [8.604613, 8.205556, 7.233747], [7.022647, 6.232993, 6.224999], [7.099889, 9.216632, 5.300671], [7.845031, 3.244202, 14.529781], [0.06278, 1.249644, 15.451183], [0.056815, 4.263019, 16.456288], [7.93605, 2.256336, 17.45988], [6.385343, 0.260657, 18.415616], [0.04973, 3.249376, 0.98552], [7.927483, 1.279357, 1.983866], [7.843434, 4.247175, 2.909408], [0.406481, 2.20634, 4.104619], [8.270828, 0.285863, 13.330785], [8.696259, 3.231465, 12.139932], [7.01999, 1.233082, 11.218808], [0.728606, 4.238507, 10.211265], [8.604082, 2.232269, 9.209105], [7.028698, 0.251726, 8.235772], [0.732883, 3.224831, 7.225341], [8.597813, 1.250845, 6.223627], [8.703072, 4.238789, 5.299731], [-0.025084, 8.226405, 14.53865], [1.642282, 6.230738, 15.448967], [1.628513, 9.240503, 16.453342], [0.058841, 7.238132, 17.46621], [7.942098, 5.268625, 18.434652], [1.631737, 8.240428, 1.001501], [0.068829, 6.260437, 1.998729], [-0.045836, 9.24967, 2.920501], [1.964104, 7.194688, 4.115993], [0.390301, 5.274516, 13.3363], [0.819241, 8.212188, 12.145143], [8.595951, 6.213228, 11.214648], [2.302356, 9.221468, 10.215644], [0.725493, 7.211469, 9.211946], [8.605929, 5.231648, 8.229056], [2.297684, 8.201637, 7.238478], [0.722434, 6.230302, 6.2246], [0.80014, 9.218292, 5.313473]]}}, {"cell": "clean Σ5(210) tilt boundary", "k_mesh": [4, 5, 2], "energy_eV": -417259.3642981963, "stress_GPa": [[2.1112, -0.0, -0.0], [-0.0, 2.8849, 0.6803], [-0.0, 0.6803, 0.0646]], "total_site_moment_bohr_magnetons": 0.0, "start_made_by": "relaxation in the learned potential PET-OMat", "start_angstrom": {"symbols": ["Mo", "Mo", "Mo", "Mo", "Mo", "Mo", "Mo", "Mo", "Mo", "Mo", "Mo", "Mo", "Mo", "Mo", "Mo", "Mo", "Mo", "Mo", "Mo", "Mo", "Mo", "Mo", "Mo", "Mo", "Mo", "Mo", "Mo", "Mo", "Mo", "Mo", "Mo", "Mo", "Mo", "Mo", "Mo", "Mo", "Mo", "Mo", "Mo", "Mo", "Mo", "Mo", "Mo", "Mo", "Mo", "Mo", "Mo", "Mo", "Mo", "Mo", "Mo", "Mo", "Mo", "Mo", "Mo", "Mo", "Mo", "Mo", "Mo", "Mo", "Mo", "Mo", "Mo", "Mo", "Mo", "Mo", "Mo", "Mo", "Mo", "Mo", "Mo", "Mo", "Mo", "Mo", "Mo", "Mo", "Mo", "Mo", "Mo", "Mo", "Mo", "Mo", "Mo", "Mo"], "cell": [[9.4533, 0.0, 0.0], [0.0, 7.046074, -0.0], [0.0, -3.053299, 20.233088]], "positions": [[2.997783, 3.640136, 15.778866], [1.420515, 1.489416, 16.31053], [2.972782, -0.55738, 17.06934], [1.408091, 4.330616, 17.81642], [2.986838, 2.212335, 18.487894], [1.411616, 0.116367, 19.184777], [2.984653, -1.9943, 19.892651], [1.409103, 5.977842, 0.371061], [2.987166, 3.867176, 1.078935], [1.411288, 1.771207, 1.775817], [2.983641, -0.347074, 2.447291], [1.397232, 4.540922, 3.194372], [2.996065, 2.494126, 3.953182], [1.422233, 0.343406, 4.484846], [1.345103, -1.209489, 15.034734], [1.476311, 3.193314, 13.77445], [9.368434, 0.974636, 13.608447], [1.586668, -1.137845, 12.573951], [9.403434, 3.758377, 11.776877], [1.529087, 1.619054, 11.233586], [9.423526, -0.430827, 10.546249], [1.545776, 4.414369, 9.717463], [9.406837, 2.364488, 9.030125], [1.525684, 0.225165, 8.486834], [0.011118, 5.121387, 7.689761], [1.490684, 3.008906, 6.655264], [9.354061, 0.790228, 6.489261], [2.920653, 5.193031, 5.228978], [6.148883, 3.640136, 15.778866], [4.571615, 1.489416, 16.31053], [6.123882, -0.55738, 17.06934], [4.559191, 4.330616, 17.81642], [6.137938, 2.212335, 18.487894], [4.562716, 0.116367, 19.184777], [6.135753, -1.9943, 19.892651], [4.560203, 5.977842, 0.371061], [6.138266, 3.867176, 1.078935], [4.562388, 1.771207, 1.775817], [6.134741, -0.347074, 2.447291], [4.548332, 4.540922, 3.194372], [6.147165, 2.494126, 3.953182], [4.573333, 0.343406, 4.484846], [4.496203, -1.209489, 15.034734], [4.627411, 3.193314, 13.77445], [3.066234, 0.974636, 13.608447], [4.737768, -1.137845, 12.573951], [3.101234, 3.758377, 11.776877], [4.680187, 1.619054, 11.233586], [3.121326, -0.430827, 10.546249], [4.696876, 4.414369, 9.717463], [3.104637, 2.364488, 9.030125], [4.676784, 0.225165, 8.486834], [3.162218, 5.121387, 7.689761], [4.641784, 3.008906, 6.655264], [3.051861, 0.790228, 6.489261], [6.071753, 5.193031, 5.228978], [9.299983, 3.640136, 15.778866], [7.722715, 1.489416, 16.31053], [9.274982, -0.55738, 17.06934], [7.710291, 4.330616, 17.81642], [9.289038, 2.212335, 18.487894], [7.713816, 0.116367, 19.184777], [9.286853, -1.9943, 19.892651], [7.711303, 5.977842, 0.371061], [9.289366, 3.867176, 1.078935], [7.713488, 1.771207, 1.775817], [9.285841, -0.347074, 2.447291], [7.699432, 4.540922, 3.194372], [9.298265, 2.494126, 3.953182], [7.724433, 0.343406, 4.484846], [7.647303, -1.209489, 15.034734], [7.778511, 3.193314, 13.77445], [6.217334, 0.974636, 13.608447], [7.888868, -1.137845, 12.573951], [6.252334, 3.758377, 11.776877], [7.831287, 1.619054, 11.233586], [6.272426, -0.430827, 10.546249], [7.847976, 4.414369, 9.717463], [6.255737, 2.364488, 9.030125], [7.827884, 0.225165, 8.486834], [6.313318, 5.121387, 7.689761], [7.792884, 3.008906, 6.655264], [6.202961, 0.790228, 6.489261], [9.222853, 5.193031, 5.228978]]}, "relaxed_by_dft_angstrom": {"symbols": ["Mo", "Mo", "Mo", "Mo", "Mo", "Mo", "Mo", "Mo", "Mo", "Mo", "Mo", "Mo", "Mo", "Mo", "Mo", "Mo", "Mo", "Mo", "Mo", "Mo", "Mo", "Mo", "Mo", "Mo", "Mo", "Mo", "Mo", "Mo", "Mo", "Mo", "Mo", "Mo", "Mo", "Mo", "Mo", "Mo", "Mo", "Mo", "Mo", "Mo", "Mo", "Mo", "Mo", "Mo", "Mo", "Mo", "Mo", "Mo", "Mo", "Mo", "Mo", "Mo", "Mo", "Mo", "Mo", "Mo", "Mo", "Mo", "Mo", "Mo", "Mo", "Mo", "Mo", "Mo", "Mo", "Mo", "Mo", "Mo", "Mo", "Mo", "Mo", "Mo", "Mo", "Mo", "Mo", "Mo", "Mo", "Mo", "Mo", "Mo", "Mo", "Mo", "Mo", "Mo"], "cell": [[9.4533, 0.0, 0.0], [0.0, 7.046074, 0.0], [0.0, -3.053299, 20.233088]], "positions": [[2.954539, 3.603822, 15.80185], [1.395892, 1.450351, 16.31299], [2.915157, -0.58458, 17.067866], [1.364966, 4.325785, 17.814678], [2.950247, 2.198098, 18.488725], [1.375812, 0.106427, 19.184645], [2.944017, -1.994581, 19.902513], [1.368467, 5.978123, 0.361198], [2.951362, 3.877115, 1.079066], [1.374697, 1.785444, 1.774987], [2.940516, -0.342243, 2.449033], [1.339607, 4.568123, 3.195846], [2.971442, 2.533191, 3.950722], [1.378989, 0.37972, 4.461862], [1.226199, -1.214053, 15.004457], [1.498674, 3.257589, 13.785637], [9.393061, 1.011698, 13.588055], [1.709827, -1.13447, 12.574357], [9.481789, 3.753177, 11.771745], [1.596245, 1.622353, 11.228971], [9.508416, -0.436899, 10.548384], [1.630666, 4.420441, 9.715327], [9.473995, 2.361189, 9.034741], [1.604039, 0.230365, 8.491966], [0.134277, 5.118012, 7.689355], [1.515311, 2.971844, 6.675657], [9.376424, 0.725953, 6.478075], [2.801749, 5.197595, 5.259254], [6.105639, 3.603822, 15.80185], [4.546992, 1.450351, 16.31299], [6.066257, -0.58458, 17.067866], [4.516066, 4.325785, 17.814678], [6.101347, 2.198098, 18.488725], [4.526912, 0.106427, 19.184645], [6.095117, -1.994581, 19.902513], [4.519567, 5.978123, 0.361198], [6.102462, 3.877115, 1.079066], [4.525797, 1.785444, 1.774987], [6.091616, -0.342243, 2.449033], [4.490707, 4.568123, 3.195846], [6.122542, 2.533191, 3.950722], [4.530089, 0.37972, 4.461862], [4.377299, -1.214053, 15.004457], [4.649774, 3.257589, 13.785637], [3.090861, 1.011698, 13.588055], [4.860927, -1.13447, 12.574357], [3.179589, 3.753177, 11.771745], [4.747345, 1.622353, 11.228971], [3.206216, -0.436899, 10.548384], [4.781766, 4.420441, 9.715327], [3.171795, 2.361189, 9.034741], [4.755139, 0.230365, 8.491966], [3.285377, 5.118012, 7.689355], [4.666411, 2.971844, 6.675657], [3.074224, 0.725953, 6.478075], [5.952849, 5.197595, 5.259254], [9.256739, 3.603822, 15.80185], [7.698092, 1.450351, 16.31299], [9.217357, -0.58458, 17.067866], [7.667166, 4.325785, 17.814678], [9.252447, 2.198098, 18.488725], [7.678012, 0.106427, 19.184645], [9.246217, -1.994581, 19.902513], [7.670667, 5.978123, 0.361198], [9.253562, 3.877115, 1.079066], [7.676897, 1.785444, 1.774987], [9.242716, -0.342243, 2.449033], [7.641807, 4.568123, 3.195846], [9.273642, 2.533191, 3.950722], [7.681189, 0.37972, 4.461862], [7.528399, -1.214053, 15.004457], [7.800874, 3.257589, 13.785637], [6.241961, 1.011698, 13.588055], [8.012027, -1.13447, 12.574357], [6.330689, 3.753177, 11.771745], [7.898445, 1.622353, 11.228971], [6.357316, -0.436899, 10.548384], [7.932866, 4.420441, 9.715327], [6.322895, 2.361189, 9.034741], [7.906239, 0.230365, 8.491966], [6.436477, 5.118012, 7.689355], [7.817511, 2.971844, 6.675657], [6.225324, 0.725953, 6.478075], [9.103949, 5.197595, 5.259254]]}}, {"cell": "Σ5(210) tilt boundary with one Ru", "site": "in place of one Mo, 0.2 Å from site 1, 12 neighbours at 2.50–3.15 Å and the next at 4.16", "energy_from_the_grain_eV": -1.435, "k_mesh": [4, 5, 2], "energy_eV": -418183.2971378987, "stress_GPa": [[2.6674, 0.0556, -0.1833], [0.0556, 2.9974, 0.3039], [-0.1833, 0.3039, 0.7322]], "total_site_moment_bohr_magnetons": 0.0, "start_made_by": "relaxation in the learned potential PET-OMat", "start_angstrom": {"symbols": ["Mo", "Mo", "Mo", "Mo", "Mo", "Mo", "Mo", "Mo", "Mo", "Mo", "Mo", "Mo", "Mo", "Mo", "Mo", "Mo", "Mo", "Mo", "Mo", "Mo", "Mo", "Mo", "Mo", "Mo", "Mo", "Mo", "Ru", "Mo", "Mo", "Mo", "Mo", "Mo", "Mo", "Mo", "Mo", "Mo", "Mo", "Mo", "Mo", "Mo", "Mo", "Mo", "Mo", "Mo", "Mo", "Mo", "Mo", "Mo", "Mo", "Mo", "Mo", "Mo", "Mo", "Mo", "Mo", "Mo", "Mo", "Mo", "Mo", "Mo", "Mo", "Mo", "Mo", "Mo", "Mo", "Mo", "Mo", "Mo", "Mo", "Mo", "Mo", "Mo", "Mo", "Mo", "Mo", "Mo", "Mo", "Mo", "Mo", "Mo", "Mo", "Mo", "Mo", "Mo"], "cell": [[9.4533, 0.0, 0.0], [0.0, 7.046074, 0.0], [0.0, -3.053299, 20.233088]], "positions": [[2.949225, 3.581646, 15.817245], [1.389579, 1.425897, 16.319438], [2.89902, -0.613923, 17.082661], [1.352387, 4.298161, 17.828821], [2.937846, 2.167889, 18.499054], [1.362309, 0.076558, 19.198244], [2.928823, -2.026621, 19.917224], [1.352296, 5.942886, 0.37943], [2.934565, 3.844275, 1.08869], [1.358179, 1.746366, 1.794805], [2.925692, -0.37803, 2.459879], [1.317332, 4.531949, 3.219948], [2.944676, 2.489806, 3.949329], [1.358191, 0.33952, 4.50173], [1.195316, -1.21909, 15.00335], [1.513408, 3.271028, 13.79115], [9.41316, 1.027239, 13.575066], [1.748222, -1.111333, 12.578877], [9.51208, 3.77313, 11.771188], [1.624624, 1.648038, 11.222364], [9.543086, -0.401496, 10.542692], [1.664965, 4.452564, 9.715808], [9.502056, 2.398615, 8.997555], [1.629157, 0.26989, 8.487943], [0.187761, 5.194207, 7.725901], [1.505231, 3.07674, 6.70893], [9.374861, 0.835683, 6.486859], [2.763075, 5.195235, 5.265291], [6.101466, 3.582834, 15.817329], [4.540739, 1.426543, 16.318776], [6.051334, -0.613232, 17.08099], [4.504687, 4.298718, 17.827892], [6.089863, 2.16713, 18.498936], [4.51501, 0.078003, 19.197797], [6.080247, -2.028518, 19.91333], [4.503415, 5.944896, 0.379908], [6.086363, 3.84365, 1.091103], [4.508242, 1.74888, 1.787933], [6.068098, -0.378661, 2.461137], [4.470678, 4.53311, 3.213909], [6.107832, 2.49628, 3.947218], [4.517711, 0.350774, 4.496933], [4.34559, -1.21856, 15.004919], [4.665258, 3.2698, 13.7923], [3.109979, 1.026198, 13.595383], [4.903804, -1.114615, 12.577541], [3.20827, 3.776473, 11.780525], [4.776935, 1.64413, 11.232998], [3.247198, -0.412868, 10.554734], [4.820866, 4.446675, 9.722313], [3.197187, 2.392716, 9.041555], [4.782571, 0.26339, 8.483357], [3.340713, 5.176182, 7.703657], [4.675816, 3.015165, 6.713357], [3.062224, 0.803629, 6.485946], [5.908468, 5.215341, 5.28432], [9.251961, 3.581119, 15.818214], [7.691959, 1.426649, 16.320412], [9.201656, -0.614172, 17.083076], [7.655754, 4.299058, 17.829004], [9.239968, 2.166064, 18.501953], [7.665826, 0.075716, 19.20003], [9.232195, -2.028356, 19.917807], [7.655585, 5.943831, 0.379702], [9.235725, 3.843093, 1.100702], [7.660428, 1.746806, 1.794323], [9.226457, -0.368488, 2.477371], [7.624068, 4.53313, 3.231967], [9.257514, 2.495317, 3.973615], [7.669253, 0.339045, 4.490523], [7.499813, -1.217491, 15.001922], [7.817398, 3.270105, 13.791676], [6.262366, 1.026651, 13.591963], [8.055507, -1.116557, 12.575505], [6.359476, 3.771978, 11.778499], [7.931066, 1.645596, 11.221986], [6.389977, -0.411799, 10.557424], [7.973707, 4.446811, 9.719968], [6.36552, 2.385973, 9.030979], [7.939838, 0.262825, 8.484211], [6.498664, 5.167117, 7.716593], [7.811925, 3.100164, 6.271037], [6.25277, 0.806897, 6.488773], [9.077146, 5.226456, 5.273007]]}, "relaxed_by_dft_angstrom": {"symbols": ["Mo", "Mo", "Mo", "Mo", "Mo", "Mo", "Mo", "Mo", "Mo", "Mo", "Mo", "Mo", "Mo", "Mo", "Mo", "Mo", "Mo", "Mo", "Mo", "Mo", "Mo", "Mo", "Mo", "Mo", "Mo", "Mo", "Ru", "Mo", "Mo", "Mo", "Mo", "Mo", "Mo", "Mo", "Mo", "Mo", "Mo", "Mo", "Mo", "Mo", "Mo", "Mo", "Mo", "Mo", "Mo", "Mo", "Mo", "Mo", "Mo", "Mo", "Mo", "Mo", "Mo", "Mo", "Mo", "Mo", "Mo", "Mo", "Mo", "Mo", "Mo", "Mo", "Mo", "Mo", "Mo", "Mo", "Mo", "Mo", "Mo", "Mo", "Mo", "Mo", "Mo", "Mo", "Mo", "Mo", "Mo", "Mo", "Mo", "Mo", "Mo", "Mo", "Mo", "Mo"], "cell": [[9.4533, 0.0, 0.0], [0.0, 7.046074, 0.0], [0.0, -3.053299, 20.233088]], "positions": [[2.954232, 3.569043, 15.822032], [1.388639, 1.414112, 16.317622], [2.895078, -0.622536, 17.080638], [1.349468, 4.286581, 17.832674], [2.932268, 2.156467, 18.502722], [1.356065, 0.064069, 19.196391], [2.92026, -2.03959, 19.916331], [1.345687, 5.928574, 0.383501], [2.923917, 3.831284, 1.091616], [1.348362, 1.725131, 1.794522], [2.915687, -0.388292, 2.470799], [1.316055, 4.507432, 3.226511], [2.926934, 2.461051, 3.944675], [1.356367, 0.308275, 4.525526], [1.199823, -1.241141, 15.00172], [1.53002, 3.256194, 13.79141], [9.411218, 1.026235, 13.56504], [1.729245, -1.094356, 12.575369], [9.520096, 3.800781, 11.774094], [1.636468, 1.666193, 11.217021], [9.545762, -0.381103, 10.535058], [1.678476, 4.467559, 9.715171], [9.514831, 2.428208, 9.005027], [1.636095, 0.288918, 8.475641], [0.193927, 5.218415, 7.717854], [1.506384, 3.08758, 6.680568], [9.384571, 0.913723, 6.491155], [2.778028, 5.182204, 5.264897], [6.108083, 3.571187, 15.824528], [4.539747, 1.41646, 16.31793], [6.048869, -0.620952, 17.077034], [4.501682, 4.288929, 17.832707], [6.082925, 2.155389, 18.503843], [4.508099, 0.066698, 19.19724], [6.070425, -2.040376, 19.913127], [4.496416, 5.929504, 0.38442], [6.074264, 3.82994, 1.092795], [4.499988, 1.732998, 1.787016], [6.065838, -0.387611, 2.469604], [4.473374, 4.512257, 3.223271], [6.091604, 2.468742, 3.949409], [4.511127, 0.32428, 4.499265], [4.357996, -1.241648, 15.001482], [4.684322, 3.258534, 13.79375], [3.11152, 1.023294, 13.587579], [4.886618, -1.099812, 12.574334], [3.217919, 3.805927, 11.791612], [4.787892, 1.663603, 11.234143], [3.246256, -0.386476, 10.55248], [4.829105, 4.465177, 9.726467], [3.211692, 2.422423, 9.043409], [4.78712, 0.282538, 8.490581], [3.338598, 5.20718, 7.706474], [4.681103, 3.060076, 6.70414], [3.065637, 0.867145, 6.489195], [5.925628, 5.213908, 5.275493], [9.256973, 3.568075, 15.823137], [7.691525, 1.414515, 16.321231], [9.198235, -0.622766, 17.080579], [7.65302, 4.287902, 17.834212], [9.233904, 2.153924, 18.507056], [7.658557, 0.063105, 19.20278], [9.224047, -2.039569, 19.916885], [7.648008, 5.931078, 0.385623], [9.224956, 3.827975, 1.10581], [7.649163, 1.728629, 1.798557], [9.221077, -0.381629, 2.482905], [7.623627, 4.510161, 3.237929], [9.243534, 2.465344, 3.968656], [7.665162, 0.31116, 4.514766], [7.510278, -1.237663, 14.998158], [7.835308, 3.254053, 13.793766], [6.263202, 1.025704, 13.57705], [8.036695, -1.102355, 12.563988], [6.369047, 3.801461, 11.786546], [7.940785, 1.664812, 11.214919], [6.395193, -0.386742, 10.545312], [7.983628, 4.463199, 9.707714], [6.3724, 2.408076, 9.032016], [7.947357, 0.286291, 8.462742], [6.49635, 5.19074, 7.7067], [7.805636, 3.103048, 6.271002], [6.239159, 0.850865, 6.497944], [9.096572, 5.224712, 5.260915]]}}, {"cell": "Σ5(210) tilt boundary with one Ru", "site": "in place of one Mo, 0.2 Å from site 4, 12 neighbours at 2.47–3.21 Å and the next at 3.80", "energy_from_the_grain_eV": -1.188, "k_mesh": [4, 5, 2], "energy_eV": -418183.05524422263, "stress_GPa": [[2.4788, 0.0443, 0.1396], [0.0443, 3.1231, 0.211], [0.1396, 0.211, 0.2316]], "total_site_moment_bohr_magnetons": 0.0, "start_made_by": "relaxation in the learned potential PET-OMat", "start_angstrom": {"symbols": ["Mo", "Mo", "Mo", "Mo", "Mo", "Mo", "Mo", "Mo", "Mo", "Mo", "Mo", "Mo", "Mo", "Mo", "Mo", "Mo", "Mo", "Mo", "Mo", "Mo", "Mo", "Mo", "Mo", "Mo", "Ru", "Mo", "Mo", "Mo", "Mo", "Mo", "Mo", "Mo", "Mo", "Mo", "Mo", "Mo", "Mo", "Mo", "Mo", "Mo", "Mo", "Mo", "Mo", "Mo", "Mo", "Mo", "Mo", "Mo", "Mo", "Mo", "Mo", "Mo", "Mo", "Mo", "Mo", "Mo", "Mo", "Mo", "Mo", "Mo", "Mo", "Mo", "Mo", "Mo", "Mo", "Mo", "Mo", "Mo", "Mo", "Mo", "Mo", "Mo", "Mo", "Mo", "Mo", "Mo", "Mo", "Mo", "Mo", "Mo", "Mo", "Mo", "Mo", "Mo"], "cell": [[9.4533, 0.0, 0.0], [0.0, 7.046074, 0.0], [0.0, -3.053299, 20.233088]], "positions": [[2.989356, 3.578519, 15.820085], [1.433278, 1.423735, 16.318762], [2.975239, -0.618929, 17.087924], [1.414095, 4.289302, 17.831937], [2.99578, 2.159697, 18.501077], [1.420751, 0.066941, 19.200295], [2.99267, -2.036913, 19.917599], [1.415807, 5.93021, 0.380551], [2.994121, 3.834251, 1.09171], [1.420559, 1.734018, 1.790319], [2.988034, -0.386674, 2.460948], [1.394986, 4.519112, 3.237322], [3.007467, 2.48067, 3.943916], [1.41335, 0.310148, 4.494424], [1.335967, -1.218755, 15.019812], [1.479611, 3.289198, 13.794533], [9.36039, 1.041813, 13.564618], [1.581602, -1.089067, 12.57886], [9.414082, 3.801635, 11.77957], [1.521723, 1.67789, 11.223739], [9.420615, -0.37175, 10.560958], [1.545527, 4.470006, 9.739111], [9.402858, 2.454165, 8.999117], [1.535633, 0.300884, 8.50286], [0.005618, 5.208291, 7.806808], [1.479479, 3.023553, 6.296769], [9.358094, 0.775515, 6.489871], [2.95821, 5.186722, 5.25937], [6.14224, 3.578519, 15.820085], [4.584474, 1.424424, 16.316313], [6.127595, -0.618929, 17.087924], [4.565925, 4.290178, 17.828972], [6.149174, 2.159697, 18.501077], [4.573268, 0.069126, 19.194272], [6.144165, -2.036913, 19.917599], [4.568418, 5.933372, 0.372254], [6.152415, 3.834251, 1.09171], [4.572477, 1.73742, 1.7804], [6.143815, -0.386674, 2.460948], [4.551417, 4.523892, 3.192956], [6.161481, 2.48067, 3.943916], [4.565798, 0.344471, 4.483673], [4.490074, -1.221587, 15.020774], [4.631444, 3.284518, 13.792897], [3.057836, 1.038417, 13.585461], [4.732268, -1.087734, 12.579127], [3.118459, 3.800026, 11.79398], [4.676208, 1.670574, 11.228828], [3.117862, -0.383872, 10.548938], [4.693965, 4.472448, 9.718176], [3.102154, 2.431464, 9.033687], [4.687432, 0.265171, 8.493002], [3.101371, 5.1787, 7.714842], [4.63374, 3.052649, 6.777433], [3.051144, 0.777176, 6.490903], [6.021938, 5.186722, 5.25937], [9.292448, 3.576907, 15.820835], [7.73567, 1.423735, 16.318762], [9.278067, -0.620773, 17.091584], [7.717754, 4.289302, 17.831937], [9.299127, 2.157437, 18.502548], [7.725785, 0.066941, 19.200295], [9.295068, -2.042394, 19.921266], [7.721028, 5.93021, 0.380551], [9.299918, 3.831968, 1.101077], [7.724395, 1.734018, 1.790319], [9.292575, -0.397423, 2.485783], [7.707848, 4.519112, 3.237322], [9.311124, 2.482692, 3.950918], [7.718246, 0.310148, 4.494424], [7.644181, -1.218755, 15.019812], [7.783276, 3.289198, 13.794533], [6.209644, 1.038417, 13.585461], [7.882934, -1.089067, 12.57886], [6.256405, 3.800026, 11.79398], [7.830693, 1.67789, 11.223739], [6.270068, -0.383872, 10.548938], [7.842403, 4.470006, 9.739111], [6.250262, 2.431464, 9.033687], [7.839231, 0.300884, 8.50286], [6.363165, 5.1787, 7.714842], [7.788001, 3.023553, 6.296769], [6.211743, 0.777176, 6.490903], [9.216724, 5.184512, 5.384274]]}, "relaxed_by_dft_angstrom": {"symbols": ["Mo", "Mo", "Mo", "Mo", "Mo", "Mo", "Mo", "Mo", "Mo", "Mo", "Mo", "Mo", "Mo", "Mo", "Mo", "Mo", "Mo", "Mo", "Mo", "Mo", "Mo", "Mo", "Mo", "Mo", "Ru", "Mo", "Mo", "Mo", "Mo", "Mo", "Mo", "Mo", "Mo", "Mo", "Mo", "Mo", "Mo", "Mo", "Mo", "Mo", "Mo", "Mo", "Mo", "Mo", "Mo", "Mo", "Mo", "Mo", "Mo", "Mo", "Mo", "Mo", "Mo", "Mo", "Mo", "Mo", "Mo", "Mo", "Mo", "Mo", "Mo", "Mo", "Mo", "Mo", "Mo", "Mo", "Mo", "Mo", "Mo", "Mo", "Mo", "Mo", "Mo", "Mo", "Mo", "Mo", "Mo", "Mo", "Mo", "Mo", "Mo", "Mo", "Mo", "Mo"], "cell": [[9.4533, 0.0, 0.0], [0.0, 7.046074, 0.0], [0.0, -3.053299, 20.233088]], "positions": [[2.961369, 3.547749, 15.831825], [1.402985, 1.392538, 16.314227], [2.904506, -0.648852, 17.088435], [1.363292, 4.263858, 17.838566], [2.947872, 2.128949, 18.504538], [1.373815, 0.038455, 19.197448], [2.941563, -2.065857, 19.916406], [1.366429, 5.901523, 0.383202], [2.944331, 3.804375, 1.094981], [1.367137, 1.701233, 1.785711], [2.945006, -0.410224, 2.462998], [1.348264, 4.48604, 3.235162], [2.956847, 2.441558, 3.93623], [1.386331, 0.276302, 4.500536], [1.202436, -1.241481, 15.003179], [1.529276, 3.288657, 13.798959], [9.402751, 1.058641, 13.540446], [1.694984, -1.053895, 12.569932], [9.493039, 3.853588, 11.782743], [1.607832, 1.715086, 11.211502], [9.514409, -0.328986, 10.551809], [1.650882, 4.503711, 9.726179], [9.488893, 2.494951, 9.003653], [1.591432, 0.312313, 8.481434], [0.063156, 5.242782, 7.802952], [1.471857, 3.067884, 6.253786], [9.385154, 0.819851, 6.483964], [2.872286, 5.181429, 5.24669], [6.114627, 3.551442, 15.832717], [4.552549, 1.393175, 16.307259], [6.057171, -0.648537, 17.090072], [4.514029, 4.263431, 17.835857], [6.101024, 2.129368, 18.504584], [4.526886, 0.041207, 19.19191], [6.089702, -2.068057, 19.920959], [4.520108, 5.90082, 0.381578], [6.099104, 3.802978, 1.096058], [4.523741, 1.70781, 1.784391], [6.096114, -0.415652, 2.4756], [4.509106, 4.489635, 3.217164], [6.111727, 2.433757, 3.94488], [4.527408, 0.298208, 4.500111], [4.35744, -1.242322, 15.007633], [4.680437, 3.2793, 13.800277], [3.098095, 1.055863, 13.576001], [4.853957, -1.055195, 12.581217], [3.196351, 3.853932, 11.805136], [4.762415, 1.713156, 11.235416], [3.208767, -0.337503, 10.554516], [4.797418, 4.516772, 9.734612], [3.179858, 2.48461, 9.035479], [4.7565, 0.312875, 8.505229], [3.275591, 5.23908, 7.732736], [4.65412, 3.121826, 6.789273], [3.061204, 0.876371, 6.501223], [5.973051, 5.170515, 5.271504], [9.267363, 3.545882, 15.835157], [7.702839, 1.392986, 16.315129], [9.209593, -0.648282, 17.091234], [7.665747, 4.263902, 17.838313], [9.249758, 2.127088, 18.508095], [7.676686, 0.038946, 19.201941], [9.241512, -2.070554, 19.917533], [7.669741, 5.900778, 0.386826], [9.246254, 3.799722, 1.101818], [7.672967, 1.698897, 1.793353], [9.24346, -0.422663, 2.482549], [7.667137, 4.481984, 3.245356], [9.263847, 2.432192, 3.942407], [7.689464, 0.258447, 4.51249], [7.512812, -1.239119, 15.002681], [7.831882, 3.29787, 13.806198], [6.252792, 1.058492, 13.574277], [7.999209, -1.052981, 12.568943], [6.341043, 3.850791, 11.804695], [7.917785, 1.727949, 11.225682], [6.360885, -0.335582, 10.549358], [7.943065, 4.515313, 9.734457], [6.330374, 2.484809, 9.033608], [7.906833, 0.360283, 8.506195], [6.482772, 5.236893, 7.706546], [7.764106, 3.033123, 6.260911], [6.210999, 0.822658, 6.499384], [9.183684, 5.173511, 5.351747]]}}, {"cell": "Σ5(210) tilt boundary with one Ru", "site": "in place of one Mo, 0.2 Å from site 3, 12 neighbours at 2.48–3.23 Å and the next at 3.81", "energy_from_the_grain_eV": -1.168, "k_mesh": [4, 5, 2], "energy_eV": -418183.03451389, "stress_GPa": [[2.4581, 0.0441, 0.1369], [0.0441, 3.124, 0.3328], [0.1369, 0.3328, 0.3351]], "total_site_moment_bohr_magnetons": 0.0, "start_made_by": "relaxation in the learned potential PET-OMat", "start_angstrom": {"symbols": ["Mo", "Mo", "Mo", "Mo", "Mo", "Mo", "Mo", "Mo", "Mo", "Mo", "Mo", "Mo", "Mo", "Mo", "Mo", "Mo", "Mo", "Mo", "Mo", "Mo", "Mo", "Mo", "Mo", "Mo", "Mo", "Mo", "Mo", "Mo", "Mo", "Mo", "Mo", "Mo", "Mo", "Mo", "Mo", "Mo", "Mo", "Mo", "Mo", "Mo", "Mo", "Mo", "Mo", "Mo", "Mo", "Mo", "Mo", "Mo", "Mo", "Mo", "Mo", "Mo", "Mo", "Mo", "Mo", "Ru", "Mo", "Mo", "Mo", "Mo", "Mo", "Mo", "Mo", "Mo", "Mo", "Mo", "Mo", "Mo", "Mo", "Mo", "Mo", "Mo", "Mo", "Mo", "Mo", "Mo", "Mo", "Mo", "Mo", "Mo", "Mo", "Mo", "Mo", "Mo"], "cell": [[9.4533, 0.0, 0.0], [0.0, 7.046074, 0.0], [0.0, -3.053299, 20.233088]], "positions": [[2.99053, 3.591604, 15.810579], [1.433374, 1.440732, 16.320559], [2.976418, -0.598302, 17.081827], [1.414825, 4.311499, 17.828977], [2.996732, 2.184504, 18.496631], [1.422168, 0.093577, 19.20047], [2.993263, -2.011152, 19.914632], [1.417318, 5.961573, 0.383289], [2.98873, 3.861522, 1.081148], [1.421377, 1.767885, 1.793179], [2.989656, -0.355841, 2.467185], [1.400317, 4.550598, 3.244829], [3.003984, 2.535189, 3.958176], [1.414698, 0.346187, 4.485597], [1.338974, -1.217877, 15.020711], [1.480344, 3.274438, 13.790992], [9.359557, 1.021371, 13.583835], [1.581168, -1.12042, 12.582628], [9.410653, 3.766062, 11.774874], [1.525108, 1.6355, 11.235949], [9.419584, -0.422262, 10.55327], [1.542865, 4.433478, 9.733176], [9.4015, 2.374771, 9.037018], [1.536332, 0.257106, 8.495972], [0.039083, 5.137508, 7.716887], [1.48264, 3.000727, 6.647589], [9.352597, 0.749497, 6.480458], [3.005004, 5.208668, 5.273481], [6.141348, 3.592305, 15.810488], [4.584621, 1.440528, 16.319526], [6.126967, -0.597433, 17.079268], [4.566137, 4.313092, 17.826183], [6.148027, 2.18549, 18.4987], [4.573178, 0.093625, 19.197177], [6.143968, -2.007116, 19.915026], [4.567381, 5.96504, 0.374769], [6.148818, 3.866334, 1.092323], [4.57313, 1.774882, 1.793117], [6.141475, -0.345084, 2.456392], [4.550586, 4.556055, 3.196626], [6.160024, 2.552827, 3.974312], [4.574042, 0.378602, 4.474174], [4.487169, -1.21854, 15.015155], [4.633061, 3.273377, 13.788356], [3.059022, 1.021371, 13.583835], [4.737113, -1.121183, 12.572899], [3.11531, 3.766062, 11.774874], [4.677941, 1.635255, 11.22611], [3.119445, -0.422262, 10.55327], [4.701312, 4.431951, 9.703469], [3.102015, 2.374771, 9.037018], [4.687004, 0.232041, 8.490885], [3.123252, 5.137508, 7.716887], [4.648216, 2.980632, 6.678529], [3.06139, 0.749497, 6.480458], [6.065624, 5.221771, 5.197581], [9.292165, 3.591604, 15.810579], [7.735426, 1.440528, 16.319526], [9.277516, -0.598302, 17.081827], [7.716813, 4.313092, 17.826183], [9.299321, 2.184504, 18.496631], [7.724457, 0.093625, 19.197177], [9.294672, -2.011152, 19.914632], [7.720554, 5.96504, 0.374769], [9.308905, 3.861522, 1.081148], [7.722923, 1.774882, 1.793117], [9.293293, -0.355841, 2.467185], [7.703348, 4.556055, 3.196626], [9.316064, 2.535189, 3.958176], [7.708653, 0.378602, 4.474174], [7.644079, -1.21854, 15.015155], [7.780926, 3.273377, 13.788356], [6.20929, 1.01807, 13.571259], [7.878522, -1.121183, 12.572899], [6.262982, 3.763688, 11.770834], [7.825575, 1.635255, 11.22611], [6.269515, -0.431308, 10.532987], [7.837718, 4.431951, 9.703469], [6.251758, 2.380164, 9.026508], [7.83896, 0.232041, 8.490885], [6.307818, 5.138962, 7.612618], [7.770363, 2.980632, 6.678529], [6.206994, 0.743803, 6.481701], [9.126243, 5.208668, 5.273481]]}, "relaxed_by_dft_angstrom": {"symbols": ["Mo", "Mo", "Mo", "Mo", "Mo", "Mo", "Mo", "Mo", "Mo", "Mo", "Mo", "Mo", "Mo", "Mo", "Mo", "Mo", "Mo", "Mo", "Mo", "Mo", "Mo", "Mo", "Mo", "Mo", "Mo", "Mo", "Mo", "Mo", "Mo", "Mo", "Mo", "Mo", "Mo", "Mo", "Mo", "Mo", "Mo", "Mo", "Mo", "Mo", "Mo", "Mo", "Mo", "Mo", "Mo", "Mo", "Mo", "Mo", "Mo", "Mo", "Mo", "Mo", "Mo", "Mo", "Mo", "Ru", "Mo", "Mo", "Mo", "Mo", "Mo", "Mo", "Mo", "Mo", "Mo", "Mo", "Mo", "Mo", "Mo", "Mo", "Mo", "Mo", "Mo", "Mo", "Mo", "Mo", "Mo", "Mo", "Mo", "Mo", "Mo", "Mo", "Mo", "Mo"], "cell": [[9.4533, 0.0, 0.0], [0.0, 7.046074, 0.0], [0.0, -3.053299, 20.233088]], "positions": [[2.959404, 3.559897, 15.825838], [1.396339, 1.408861, 16.323794], [2.905979, -0.632307, 17.084478], [1.362676, 4.279764, 17.83903], [2.947486, 2.144202, 18.502486], [1.373886, 0.053125, 19.204271], [2.942437, -2.053129, 19.913354], [1.368131, 5.92019, 0.38134], [2.940226, 3.815559, 1.087748], [1.371276, 1.71468, 1.789806], [2.949058, -0.399105, 2.472586], [1.354833, 4.505534, 3.221644], [2.962204, 2.465642, 3.945733], [1.383695, 0.277638, 4.505966], [1.207573, -1.2359, 15.008595], [1.514753, 3.285021, 13.79965], [9.399676, 1.047799, 13.549277], [1.700435, -1.074464, 12.576388], [9.486865, 3.824617, 11.781932], [1.602907, 1.697048, 11.232351], [9.508224, -0.366085, 10.545924], [1.636502, 4.494234, 9.730101], [9.479622, 2.438901, 9.026143], [1.608866, 0.326509, 8.49843], [0.155275, 5.208111, 7.707164], [1.490839, 3.098488, 6.210865], [9.365931, 0.807757, 6.489573], [2.859771, 5.19082, 5.255107], [6.110524, 3.556265, 15.825449], [4.548529, 1.406345, 16.316741], [6.056213, -0.635668, 17.091155], [4.513278, 4.276995, 17.838178], [6.0979, 2.145758, 18.502422], [4.525501, 0.052028, 19.200374], [6.09104, -2.048298, 19.922943], [4.518366, 5.917399, 0.387777], [6.096576, 3.824468, 1.099215], [4.526447, 1.715475, 1.804873], [6.098251, -0.390425, 2.470469], [4.499017, 4.493536, 3.228185], [6.107369, 2.480932, 3.965564], [4.549242, 0.279967, 4.523092], [4.368382, -1.235677, 15.010982], [4.670213, 3.288181, 13.800217], [3.094026, 1.048046, 13.573038], [4.85529, -1.072391, 12.581867], [3.186236, 3.825874, 11.788682], [4.760906, 1.690905, 11.237906], [3.209958, -0.358449, 10.562999], [4.79805, 4.489756, 9.719077], [3.17913, 2.450707, 9.035084], [4.750624, 0.297704, 8.508293], [3.269032, 5.217259, 7.739072], [4.67251, 3.059908, 6.724169], [3.07894, 0.861725, 6.485476], [6.084296, 5.188182, 5.173484], [9.261087, 3.56148, 15.826988], [7.699855, 1.407279, 16.318461], [9.207957, -0.632511, 17.081756], [7.663678, 4.279192, 17.836845], [9.251131, 2.143355, 18.498967], [7.675943, 0.055979, 19.198136], [9.240757, -2.05166, 19.911485], [7.669414, 5.92179, 0.384098], [9.252796, 3.818609, 1.08492], [7.670205, 1.732281, 1.796249], [9.247083, -0.392442, 2.475112], [7.663746, 4.512683, 3.213915], [9.270445, 2.474421, 3.948033], [7.685932, 0.333391, 4.498594], [7.502953, -1.234537, 15.004055], [7.822083, 3.287861, 13.797541], [6.249, 1.048429, 13.569293], [8.008446, -1.0723, 12.575577], [6.340845, 3.821816, 11.782225], [7.907049, 1.691055, 11.227584], [6.361906, -0.377402, 10.543536], [7.930881, 4.485055, 9.701537], [6.325591, 2.434326, 9.036938], [7.898246, 0.281408, 8.495852], [6.401142, 5.194874, 7.637702], [7.82281, 3.030267, 6.702609], [6.203741, 0.803689, 6.504706], [9.095789, 5.186168, 5.278793]]}}], "run_times": ["r²SCAN equation of state in the DFT code (1 atoms): 13 s on 16 vCPUs (Intel Xeon).", "vibrations with the learned potential PET-OMat (128 atoms): 84 s on 16 vCPUs (AMD EPYC).", "search for sites, and vibrations, with the learned potential PET-OMat, 4 runs (84 to 128 atoms): 117 to 190 s each on 16 vCPUs (AMD EPYC, Intel Xeon).", "r²SCAN relaxation, 10 runs (84 to 128 atoms): 46 to 1,714 s each on 16 vCPUs (AMD EPYC, Intel Xeon).", "search for the boundary's structure with the learned potential PET-OMat, 3 runs (84 to 108 atoms): 34 to 50 s each on 16 vCPUs (AMD EPYC).", "r²SCAN relaxation, 4 runs (96 atoms): 144 to 526 s each on 60 vCPUs (AMD EPYC, Intel Xeon)."]}